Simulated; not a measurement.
{"material": "Ta in Ag at 500 K", "family": "solutes at the grain boundaries of a chip's metals", "design": {"metal": "Ag", "solute": "Ta", "kelvin": 500}, "subject": "A solute's segregation to high-angle grain boundaries of a metal", "method": "The DFT code: r²SCAN with PAW at 420 eV and Gaussian smearing of 0.2 eV, extrapolated to none, with spin where the host is Ni, and a starting spin on solutes that may keep one. One solute lies in a cube of 108 atoms, or at one of three high-angle boundaries in a periodic bicrystal of 88 to 100. The learned potential PET-OMat (or PET-MAD, for O and F in Ni) picks up to four sites at each, and DFT relaxes them. The boundaries' widths, the harmonic vibrations and the thermal expansion come from such a potential. White and Coghlan's isotherm combines the sites. Each energy is corrected, from DFT's stress, for the strain that the cell would release if the grain could swell or the boundary widen. The boundary's stiffness is the potential's.", "check_against_measurements": {"summary": "Fourteen pairs, eleven in Cu or Ni and one each in Al, Pt and Nb, were compared with tracer diffusion, Auger spectra, microanalysis and boundary energies (among them Divinski and co-workers' on Ag, Bi, Ge and Ni in Cu), whose methods can differ by 0.3 eV, and by 0.9 for Fe in Cu. The change between two solutes, which was tested only in Cu and Ni, was 0.28 eV off, against 0.46 for predicting no change (in Cu alone, 0.27 against 0.34), with 17 of 18 large changes in the right direction, and our values were on average 0.2 eV too strong, and up to 0.5, or 0.7 for Co in Nb, a metal that isn't offered because one of our boundaries in it is unsound. The measured values were about 0.6 of ours, so the error grows with the strength, and none stronger than −1.1 eV was checked outside Fe. In Fe, which isn't offered, ten pairs did worse than predicting no change (0.55 against 0.35). Six more pairs, whose measurements are probably only bounds, came out 0.2 to 0.7 eV stronger than those, and nothing checks a solute in Ag, the deepest site or the added volume. The clean boundaries' energies, which the reports print, failed a check against hot metals (0.92 J/m² in Cu, against 0.63).", "properties": {"free energy of segregation to the boundaries": {"bar": "missed, with an error in a change of 0.28 eV on the fourteen pairs that we picked after seeing the measurements and before calculating, which is just at the bar and beats the 0.46 of predicting no change, and of 0.47 eV, with 12 of 18 large changes in the right direction, under the rules as first written, where predicting no change gives 0.39", "least_change_taken_as_resolved": "0.55 eV"}}, "failed": {"a clean boundary's energy": "an error in a change of 0.60 in the logarithm, against a bar of 0.30 and 0.50 for predicting no change"}}, "limits": "Three ordered boundaries stand for a polycrystal's. The sites fill independently, so solutes neither attract nor repel one another, beyond their own images 7 to 10 Å away. Whether the solute would dissolve or precipitate isn't tested. A site is set aside if the boundary rebuilds around it and stays so without the solute. In the small cell one grain can slide about 1 Å towards a solute. Such sites are kept, and their number is rough. A solute with no preference comes out near −0.05 eV, since the sites that are counted can make several monolayers. A solute with spin starts from one state in each cell, and no lower one is sought. In test cells of non-magnetic metals, of which only Cu's had a grain boundary, other starts lowered none by more than 0.13 eV, except Co in Au (0.7 eV).", "values": [{"property": "volume that one dissolved atom adds", "value": 0.152, "unit": "Å³"}, {"property": "free energy of segregation to the boundaries", "value": -0.134, "unit": "eV"}, {"property": "segregation energy at the deepest site that was calculated", "value": -0.176, "unit": "eV"}], "free_energy_of_segregation_eV_by_kelvin": {"400": -0.139, "500": -0.134, "600": -0.129, "700": -0.126, "800": -0.123, "900": -0.121}, "report": "Ag is fcc here, with a = 4.105 Å and a bulk modulus of 102 GPa.\nIn the grain, Ta (in place of one Ag, 12 neighbours at 2.88 Å and the next at 4.11) changes the volume by +0.15 Å³, or +1% of one Ag atom's. The learned potential PET-OMat relaxed that cell, and r²SCAN's forces on it were too small to ask for a further step.\nThe energy to move one Ta from the grain to each site, without vibrations, so that a negative one attracts it. The learned potential PET-OMat picked and first relaxed these sites, and r²SCAN in the DFT code relaxed them further wherever its forces asked for that. A site's number names a place in that clean boundary, and is the same for every solute in this metal. Its count can take in other sites that are nearly alike.\n  Σ5(210) tilt, clean 0.58 J/m² at 0 K:\n    -0.16 eV, counted as 10.6 sites/nm² (in place of one Ag, 0.0 Å from site 6, 12 neighbours at 2.78–2.96 Å and the next at 4.07)\n    -0.13 eV, counted as 10.6 sites/nm² (in place of one Ag, 0.0 Å from site 4, 12 neighbours at 2.80–2.98 Å and the next at 3.96)\n    -0.00 eV, counted as 10.6 sites/nm² (in place of one Ag, 0.1 Å from site 2, 11 neighbours at 2.80–2.95 Å and the next at 3.86)\n  Σ9(221) tilt, clean 0.45 J/m² at 0 K:\n    +0.04 eV, counted as 11.9 sites/nm² (in place of one Ag, 0.0 Å from site 10, with like sites only 2.90 Å apart, 12 neighbours at 2.84–2.92 Å and the next at 4.07)\n    +0.07 eV, counted as 4.0 sites/nm² (in place of one Ag, 0.0 Å from site 9, with like sites only 2.90 Å apart, 12 neighbours at 2.86–2.94 Å and the next at 4.03)\n    +0.18 eV, counted as 7.9 sites/nm² (in place of one Ag, 0.0 Å from site 7, with like sites only 2.90 Å apart, 11 neighbours at 2.83–2.91 Å and the next at 4.06)\n  Σ5(100) twist, clean 0.47 J/m² at 0 K:\n    -0.18 eV, counted as 19.0 sites/nm² (in place of one Ag, 0.0 Å from site 3, with like sites only 2.85 Å apart, 12 neighbours at 2.84–2.99 Å and the next at 4.05)\n    -0.10 eV, counted as 4.7 sites/nm² (in place of one Ag, 0.0 Å from site 4, 12 neighbours at 2.86–2.91 Å and the next at 4.08)\n    +0.12 eV, counted as 19.0 sites/nm² (in place of one Ag, 0.0 Å from site 1, with like sites only 2.71 Å apart, 10 neighbours at 2.68–2.93 Å and the next at 3.62, +0.2 µB)\nTo the three boundaries together, at 500 K and a quarter of a monolayer, the free energy of segregation is -0.13 eV. It would be -0.16 without the vibrations and thermal expansion, which are the learned potential's, on the structures that it relaxed.", "cells": [{"cell": "clean grain", "dft_version": "0.2.0", "k_mesh": [6, 6, 6], "energy_eV": -821225.5032094361, "stress_GPa": [[0.0319, -0.0, 0.0], [-0.0, 0.0319, -0.0], [0.0, -0.0, 0.0319]], "total_site_moment_bohr_magnetons": 0.0, "start_made_by": "the ideal lattice", "start_angstrom": {"symbols": ["Ag", "Ag", "Ag", "Ag", "Ag", "Ag", "Ag", "Ag", "Ag", "Ag", "Ag", "Ag", "Ag", "Ag", "Ag", "Ag", "Ag", "Ag", "Ag", "Ag", "Ag", "Ag", "Ag", "Ag", "Ag", "Ag", "Ag", "Ag", "Ag", "Ag", "Ag", "Ag", "Ag", "Ag", "Ag", "Ag", "Ag", "Ag", "Ag", "Ag", "Ag", "Ag", "Ag", "Ag", "Ag", "Ag", "Ag", "Ag", "Ag", "Ag", "Ag", "Ag", "Ag", "Ag", "Ag", "Ag", "Ag", "Ag", "Ag", "Ag", "Ag", "Ag", "Ag", "Ag", "Ag", "Ag", "Ag", "Ag", "Ag", "Ag", "Ag", "Ag", "Ag", "Ag", "Ag", "Ag", "Ag", "Ag", "Ag", "Ag", "Ag", "Ag", "Ag", "Ag", "Ag", "Ag", "Ag", "Ag", "Ag", "Ag", "Ag", "Ag", "Ag", "Ag", "Ag", "Ag", "Ag", "Ag", "Ag", "Ag", "Ag", "Ag", "Ag", "Ag", "Ag", "Ag", "Ag", "Ag"], "cell": [[12.3144, 0.0, 0.0], [0.0, 12.3144, 0.0], [0.0, 0.0, 12.3144]], "positions": [[0.0, 0.0, 0.0], [0.0, 2.0524, 2.0524], [2.0524, 0.0, 2.0524], [2.0524, 2.0524, 0.0], [0.0, 0.0, 4.1048], [0.0, 2.0524, 6.1572], [2.0524, 0.0, 6.1572], [2.0524, 2.0524, 4.1048], [0.0, 0.0, 8.2096], [0.0, 2.0524, 10.262], [2.0524, 0.0, 10.262], [2.0524, 2.0524, 8.2096], [0.0, 4.1048, 0.0], [0.0, 6.1572, 2.0524], [2.0524, 4.1048, 2.0524], [2.0524, 6.1572, 0.0], [0.0, 4.1048, 4.1048], [0.0, 6.1572, 6.1572], [2.0524, 4.1048, 6.1572], [2.0524, 6.1572, 4.1048], [0.0, 4.1048, 8.2096], [0.0, 6.1572, 10.262], [2.0524, 4.1048, 10.262], [2.0524, 6.1572, 8.2096], [0.0, 8.2096, 0.0], [0.0, 10.262, 2.0524], [2.0524, 8.2096, 2.0524], [2.0524, 10.262, 0.0], [0.0, 8.2096, 4.1048], [0.0, 10.262, 6.1572], [2.0524, 8.2096, 6.1572], [2.0524, 10.262, 4.1048], [0.0, 8.2096, 8.2096], [0.0, 10.262, 10.262], [2.0524, 8.2096, 10.262], [2.0524, 10.262, 8.2096], [4.1048, 0.0, 0.0], [4.1048, 2.0524, 2.0524], [6.1572, 0.0, 2.0524], [6.1572, 2.0524, 0.0], [4.1048, 0.0, 4.1048], [4.1048, 2.0524, 6.1572], [6.1572, 0.0, 6.1572], [6.1572, 2.0524, 4.1048], [4.1048, 0.0, 8.2096], [4.1048, 2.0524, 10.262], [6.1572, 0.0, 10.262], [6.1572, 2.0524, 8.2096], [4.1048, 4.1048, 0.0], [4.1048, 6.1572, 2.0524], [6.1572, 4.1048, 2.0524], [6.1572, 6.1572, 0.0], [4.1048, 4.1048, 4.1048], [4.1048, 6.1572, 6.1572], [6.1572, 4.1048, 6.1572], [6.1572, 6.1572, 4.1048], [4.1048, 4.1048, 8.2096], [4.1048, 6.1572, 10.262], [6.1572, 4.1048, 10.262], [6.1572, 6.1572, 8.2096], [4.1048, 8.2096, 0.0], [4.1048, 10.262, 2.0524], [6.1572, 8.2096, 2.0524], [6.1572, 10.262, 0.0], [4.1048, 8.2096, 4.1048], [4.1048, 10.262, 6.1572], [6.1572, 8.2096, 6.1572], [6.1572, 10.262, 4.1048], [4.1048, 8.2096, 8.2096], [4.1048, 10.262, 10.262], [6.1572, 8.2096, 10.262], [6.1572, 10.262, 8.2096], [8.2096, 0.0, 0.0], [8.2096, 2.0524, 2.0524], [10.262, 0.0, 2.0524], [10.262, 2.0524, 0.0], [8.2096, 0.0, 4.1048], [8.2096, 2.0524, 6.1572], [10.262, 0.0, 6.1572], [10.262, 2.0524, 4.1048], [8.2096, 0.0, 8.2096], [8.2096, 2.0524, 10.262], [10.262, 0.0, 10.262], [10.262, 2.0524, 8.2096], [8.2096, 4.1048, 0.0], [8.2096, 6.1572, 2.0524], [10.262, 4.1048, 2.0524], [10.262, 6.1572, 0.0], [8.2096, 4.1048, 4.1048], [8.2096, 6.1572, 6.1572], [10.262, 4.1048, 6.1572], [10.262, 6.1572, 4.1048], [8.2096, 4.1048, 8.2096], [8.2096, 6.1572, 10.262], [10.262, 4.1048, 10.262], [10.262, 6.1572, 8.2096], [8.2096, 8.2096, 0.0], [8.2096, 10.262, 2.0524], [10.262, 8.2096, 2.0524], [10.262, 10.262, 0.0], [8.2096, 8.2096, 4.1048], [8.2096, 10.262, 6.1572], [10.262, 8.2096, 6.1572], [10.262, 10.262, 4.1048], [8.2096, 8.2096, 8.2096], [8.2096, 10.262, 10.262], [10.262, 8.2096, 10.262], [10.262, 10.262, 8.2096]]}, "relaxed_by_dft_angstrom": {"symbols": ["Ag", "Ag", "Ag", "Ag", "Ag", "Ag", "Ag", "Ag", "Ag", "Ag", "Ag", "Ag", "Ag", "Ag", "Ag", "Ag", "Ag", "Ag", "Ag", "Ag", "Ag", "Ag", "Ag", "Ag", "Ag", "Ag", "Ag", "Ag", "Ag", "Ag", "Ag", "Ag", "Ag", "Ag", "Ag", "Ag", "Ag", "Ag", "Ag", "Ag", "Ag", "Ag", "Ag", "Ag", "Ag", "Ag", "Ag", "Ag", "Ag", "Ag", "Ag", "Ag", "Ag", "Ag", "Ag", "Ag", "Ag", "Ag", "Ag", "Ag", "Ag", "Ag", "Ag", "Ag", "Ag", "Ag", "Ag", "Ag", "Ag", "Ag", "Ag", "Ag", "Ag", "Ag", "Ag", "Ag", "Ag", "Ag", "Ag", "Ag", "Ag", "Ag", "Ag", "Ag", "Ag", "Ag", "Ag", "Ag", "Ag", "Ag", "Ag", "Ag", "Ag", "Ag", "Ag", "Ag", "Ag", "Ag", "Ag", "Ag", "Ag", "Ag", "Ag", "Ag", "Ag", "Ag", "Ag", "Ag"], "cell": [[12.3144, 0.0, 0.0], [0.0, 12.3144, 0.0], [0.0, 0.0, 12.3144]], "positions": [[0.0, 0.0, 0.0], [0.0, 2.0524, 2.0524], [2.0524, 0.0, 2.0524], [2.0524, 2.0524, 0.0], [0.0, 0.0, 4.1048], [0.0, 2.0524, 6.1572], [2.0524, 0.0, 6.1572], [2.0524, 2.0524, 4.1048], [0.0, 0.0, 8.2096], [0.0, 2.0524, 10.262], [2.0524, 0.0, 10.262], [2.0524, 2.0524, 8.2096], [0.0, 4.1048, 0.0], [0.0, 6.1572, 2.0524], [2.0524, 4.1048, 2.0524], [2.0524, 6.1572, 0.0], [0.0, 4.1048, 4.1048], [0.0, 6.1572, 6.1572], [2.0524, 4.1048, 6.1572], [2.0524, 6.1572, 4.1048], [0.0, 4.1048, 8.2096], [0.0, 6.1572, 10.262], [2.0524, 4.1048, 10.262], [2.0524, 6.1572, 8.2096], [0.0, 8.2096, 0.0], [0.0, 10.262, 2.0524], [2.0524, 8.2096, 2.0524], [2.0524, 10.262, 0.0], [0.0, 8.2096, 4.1048], [0.0, 10.262, 6.1572], [2.0524, 8.2096, 6.1572], [2.0524, 10.262, 4.1048], [0.0, 8.2096, 8.2096], [0.0, 10.262, 10.262], [2.0524, 8.2096, 10.262], [2.0524, 10.262, 8.2096], [4.1048, 0.0, 0.0], [4.1048, 2.0524, 2.0524], [6.1572, 0.0, 2.0524], [6.1572, 2.0524, 0.0], [4.1048, 0.0, 4.1048], [4.1048, 2.0524, 6.1572], [6.1572, 0.0, 6.1572], [6.1572, 2.0524, 4.1048], [4.1048, 0.0, 8.2096], [4.1048, 2.0524, 10.262], [6.1572, 0.0, 10.262], [6.1572, 2.0524, 8.2096], [4.1048, 4.1048, 0.0], [4.1048, 6.1572, 2.0524], [6.1572, 4.1048, 2.0524], [6.1572, 6.1572, 0.0], [4.1048, 4.1048, 4.1048], [4.1048, 6.1572, 6.1572], [6.1572, 4.1048, 6.1572], [6.1572, 6.1572, 4.1048], [4.1048, 4.1048, 8.2096], [4.1048, 6.1572, 10.262], [6.1572, 4.1048, 10.262], [6.1572, 6.1572, 8.2096], [4.1048, 8.2096, 0.0], [4.1048, 10.262, 2.0524], [6.1572, 8.2096, 2.0524], [6.1572, 10.262, 0.0], [4.1048, 8.2096, 4.1048], [4.1048, 10.262, 6.1572], [6.1572, 8.2096, 6.1572], [6.1572, 10.262, 4.1048], [4.1048, 8.2096, 8.2096], [4.1048, 10.262, 10.262], [6.1572, 8.2096, 10.262], [6.1572, 10.262, 8.2096], [8.2096, 0.0, 0.0], [8.2096, 2.0524, 2.0524], [10.262, 0.0, 2.0524], [10.262, 2.0524, 0.0], [8.2096, 0.0, 4.1048], [8.2096, 2.0524, 6.1572], [10.262, 0.0, 6.1572], [10.262, 2.0524, 4.1048], [8.2096, 0.0, 8.2096], [8.2096, 2.0524, 10.262], [10.262, 0.0, 10.262], [10.262, 2.0524, 8.2096], [8.2096, 4.1048, 0.0], [8.2096, 6.1572, 2.0524], [10.262, 4.1048, 2.0524], [10.262, 6.1572, 0.0], [8.2096, 4.1048, 4.1048], [8.2096, 6.1572, 6.1572], [10.262, 4.1048, 6.1572], [10.262, 6.1572, 4.1048], [8.2096, 4.1048, 8.2096], [8.2096, 6.1572, 10.262], [10.262, 4.1048, 10.262], [10.262, 6.1572, 8.2096], [8.2096, 8.2096, 0.0], [8.2096, 10.262, 2.0524], [10.262, 8.2096, 2.0524], [10.262, 10.262, 0.0], [8.2096, 8.2096, 4.1048], [8.2096, 10.262, 6.1572], [10.262, 8.2096, 6.1572], [10.262, 10.262, 4.1048], [8.2096, 8.2096, 8.2096], [8.2096, 10.262, 10.262], [10.262, 8.2096, 10.262], [10.262, 10.262, 8.2096]]}}, {"cell": "grain with one Ta", "site": "in place of one Ag, 12 neighbours at 2.88 Å and the next at 4.11", "energy_from_the_grain_eV": 0.0, "dft_version": "0.2.0", "k_mesh": [6, 6, 6], "energy_eV": -823563.5125229526, "stress_GPa": [[0.0236, 0.0, -0.0], [0.0, 0.0236, -0.0], [-0.0, -0.0, 0.0236]], "total_site_moment_bohr_magnetons": 0.0, "start_made_by": "relaxation in the learned potential PET-OMat", "start_angstrom": {"symbols": ["Ta", "Ag", "Ag", "Ag", "Ag", "Ag", "Ag", "Ag", "Ag", "Ag", "Ag", "Ag", "Ag", "Ag", "Ag", "Ag", "Ag", "Ag", "Ag", "Ag", "Ag", "Ag", "Ag", "Ag", "Ag", "Ag", "Ag", "Ag", "Ag", "Ag", "Ag", "Ag", "Ag", "Ag", "Ag", "Ag", "Ag", "Ag", "Ag", "Ag", "Ag", "Ag", "Ag", "Ag", "Ag", "Ag", "Ag", "Ag", "Ag", "Ag", "Ag", "Ag", "Ag", "Ag", "Ag", "Ag", "Ag", "Ag", "Ag", "Ag", "Ag", "Ag", "Ag", "Ag", "Ag", "Ag", "Ag", "Ag", "Ag", "Ag", "Ag", "Ag", "Ag", "Ag", "Ag", "Ag", "Ag", "Ag", "Ag", "Ag", "Ag", "Ag", "Ag", "Ag", "Ag", "Ag", "Ag", "Ag", "Ag", "Ag", "Ag", "Ag", "Ag", "Ag", "Ag", "Ag", "Ag", "Ag", "Ag", "Ag", "Ag", "Ag", "Ag", "Ag", "Ag", "Ag", "Ag", "Ag"], "cell": [[12.3144, 0.0, 0.0], [0.0, 12.3144, 0.0], [0.0, 0.0, 12.3144]], "positions": [[0.001141, 0.002503, 0.005775], [0.001141, 2.04132, 2.044592], [2.039959, 0.002503, 2.044592], [2.039959, 2.04132, 0.005775], [0.001141, 0.002503, 4.120691], [0.001141, 2.055692, 6.162975], [2.05433, 0.002503, 6.162975], [2.052868, 2.05423, 4.110388], [0.001141, 0.002503, 8.20526], [0.001141, 2.04132, 10.281358], [2.039959, 0.002503, 10.281358], [2.052868, 2.05423, 8.215562], [0.001141, 4.117419, 0.005775], [0.001141, 6.159703, 2.058964], [2.052868, 4.107116, 2.057502], [2.05433, 6.159703, 0.005775], [0.001141, 4.106719, 4.109991], [0.001141, 6.159703, 6.162975], [2.052951, 4.106523, 6.162975], [2.052951, 6.159703, 4.109795], [0.001141, 4.106719, 8.215959], [0.001141, 6.159703, 10.266987], [2.052868, 4.107116, 10.268448], [2.052951, 6.159703, 8.216155], [0.001141, 8.201988, 0.005775], [0.001141, 10.278086, 2.044592], [2.052868, 8.21229, 2.057502], [2.039959, 10.278086, 0.005775], [0.001141, 8.212687, 4.109991], [0.001141, 10.263715, 6.162975], [2.052951, 8.212883, 6.162975], [2.052868, 10.265176, 4.110388], [0.001141, 8.212687, 8.215959], [0.001141, 10.278086, 10.281358], [2.052868, 8.21229, 10.268448], [2.052868, 10.265176, 8.215562], [4.116057, 0.002503, 0.005775], [4.105754, 2.05423, 2.057502], [6.158341, 0.002503, 2.058964], [6.158341, 2.055692, 0.005775], [4.105358, 0.002503, 4.109991], [4.105161, 2.054313, 6.162975], [6.158341, 0.002503, 6.162975], [6.158341, 2.054313, 4.109795], [4.105358, 0.002503, 8.215959], [4.105754, 2.05423, 10.268448], [6.158341, 0.002503, 10.266987], [6.158341, 2.054313, 8.216155], [4.105358, 4.106719, 0.005775], [4.105161, 6.159703, 2.057584], [6.158341, 4.106523, 2.057584], [6.158341, 6.159703, 0.005775], [4.105365, 4.106727, 4.109999], [4.105039, 6.159703, 6.162975], [6.158341, 4.106401, 6.162975], [6.158341, 6.159703, 4.109673], [4.105365, 4.106727, 8.215952], [4.105161, 6.159703, 10.268366], [6.158341, 4.106523, 10.268366], [6.158341, 6.159703, 8.216278], [4.105358, 8.212687, 0.005775], [4.105754, 10.265176, 2.057502], [6.158341, 8.212883, 2.057584], [6.158341, 10.263715, 0.005775], [4.105365, 8.21268, 4.109999], [4.105161, 10.265094, 6.162975], [6.158341, 8.213006, 6.162975], [6.158341, 10.265094, 4.109795], [4.105365, 8.21268, 8.215952], [4.105754, 10.265176, 10.268448], [6.158341, 8.212883, 10.268366], [6.158341, 10.265094, 8.216155], [8.200626, 0.002503, 0.005775], [8.210929, 2.05423, 2.057502], [10.276724, 0.002503, 2.044592], [10.276724, 2.04132, 0.005775], [8.211325, 0.002503, 4.109991], [8.211522, 2.054313, 6.162975], [10.262353, 0.002503, 6.162975], [10.263815, 2.05423, 4.110388], [8.211325, 0.002503, 8.215959], [8.210929, 2.05423, 10.268448], [10.276724, 0.002503, 10.281358], [10.263815, 2.05423, 8.215562], [8.211325, 4.106719, 0.005775], [8.211522, 6.159703, 2.057584], [10.263815, 4.107116, 2.057502], [10.262353, 6.159703, 0.005775], [8.211318, 4.106727, 4.109999], [8.211644, 6.159703, 6.162975], [10.263732, 4.106523, 6.162975], [10.263732, 6.159703, 4.109795], [8.211318, 4.106727, 8.215952], [8.211522, 6.159703, 10.268366], [10.263815, 4.107116, 10.268448], [10.263732, 6.159703, 8.216155], [8.211325, 8.212687, 0.005775], [8.210929, 10.265176, 2.057502], [10.263815, 8.21229, 2.057502], [10.276724, 10.278086, 0.005775], [8.211318, 8.21268, 4.109999], [8.211522, 10.265094, 6.162975], [10.263732, 8.212883, 6.162975], [10.263815, 10.265176, 4.110388], [8.211318, 8.21268, 8.215952], [8.210929, 10.265176, 10.268448], [10.263815, 8.21229, 10.268448], [10.263815, 10.265176, 8.215562]]}, "relaxed_by_dft_angstrom": {"symbols": ["Ta", "Ag", "Ag", "Ag", "Ag", "Ag", "Ag", "Ag", "Ag", "Ag", "Ag", "Ag", "Ag", "Ag", "Ag", "Ag", "Ag", "Ag", "Ag", "Ag", "Ag", "Ag", "Ag", "Ag", "Ag", "Ag", "Ag", "Ag", "Ag", "Ag", "Ag", "Ag", "Ag", "Ag", "Ag", "Ag", "Ag", "Ag", "Ag", "Ag", "Ag", "Ag", "Ag", "Ag", "Ag", "Ag", "Ag", "Ag", "Ag", "Ag", "Ag", "Ag", "Ag", "Ag", "Ag", "Ag", "Ag", "Ag", "Ag", "Ag", "Ag", "Ag", "Ag", "Ag", "Ag", "Ag", "Ag", "Ag", "Ag", "Ag", "Ag", "Ag", "Ag", "Ag", "Ag", "Ag", "Ag", "Ag", "Ag", "Ag", "Ag", "Ag", "Ag", "Ag", "Ag", "Ag", "Ag", "Ag", "Ag", "Ag", "Ag", "Ag", "Ag", "Ag", "Ag", "Ag", "Ag", "Ag", "Ag", "Ag", "Ag", "Ag", "Ag", "Ag", "Ag", "Ag", "Ag", "Ag"], "cell": [[12.3144, 0.0, 0.0], [0.0, 12.3144, 0.0], [0.0, 0.0, 12.3144]], "positions": [[0.001141, 0.002503, 0.005775], [0.001141, 2.04132, 2.044592], [2.039959, 0.002503, 2.044592], [2.039959, 2.04132, 0.005775], [0.001141, 0.002503, 4.120691], [0.001141, 2.055692, 6.162975], [2.05433, 0.002503, 6.162975], [2.052868, 2.05423, 4.110388], [0.001141, 0.002503, 8.20526], [0.001141, 2.04132, 10.281358], [2.039959, 0.002503, 10.281358], [2.052868, 2.05423, 8.215562], [0.001141, 4.117419, 0.005775], [0.001141, 6.159703, 2.058964], [2.052868, 4.107116, 2.057502], [2.05433, 6.159703, 0.005775], [0.001141, 4.106719, 4.109991], [0.001141, 6.159703, 6.162975], [2.052951, 4.106523, 6.162975], [2.052951, 6.159703, 4.109795], [0.001141, 4.106719, 8.215959], [0.001141, 6.159703, 10.266987], [2.052868, 4.107116, 10.268448], [2.052951, 6.159703, 8.216155], [0.001141, 8.201988, 0.005775], [0.001141, 10.278086, 2.044592], [2.052868, 8.21229, 2.057502], [2.039959, 10.278086, 0.005775], [0.001141, 8.212687, 4.109991], [0.001141, 10.263715, 6.162975], [2.052951, 8.212883, 6.162975], [2.052868, 10.265176, 4.110388], [0.001141, 8.212687, 8.215959], [0.001141, 10.278086, 10.281358], [2.052868, 8.21229, 10.268448], [2.052868, 10.265176, 8.215562], [4.116057, 0.002503, 0.005775], [4.105754, 2.05423, 2.057502], [6.158341, 0.002503, 2.058964], [6.158341, 2.055692, 0.005775], [4.105357, 0.002503, 4.109991], [4.105161, 2.054312, 6.162975], [6.158341, 0.002503, 6.162975], [6.158341, 2.054312, 4.109795], [4.105357, 0.002503, 8.215959], [4.105754, 2.05423, 10.268448], [6.158341, 0.002503, 10.266987], [6.158341, 2.054312, 8.216155], [4.105357, 4.106719, 0.005775], [4.105161, 6.159703, 2.057584], [6.158341, 4.106523, 2.057584], [6.158341, 6.159703, 0.005775], [4.105365, 4.106727, 4.109999], [4.105039, 6.159703, 6.162975], [6.158341, 4.106401, 6.162975], [6.158341, 6.159703, 4.109673], [4.105365, 4.106727, 8.215952], [4.105161, 6.159703, 10.268366], [6.158341, 4.106523, 10.268366], [6.158341, 6.159703, 8.216278], [4.105357, 8.212687, 0.005775], [4.105754, 10.265176, 2.057502], [6.158341, 8.212883, 2.057584], [6.158341, 10.263715, 0.005775], [4.105365, 8.21268, 4.109999], [4.105161, 10.265094, 6.162975], [6.158341, 8.213006, 6.162975], [6.158341, 10.265094, 4.109795], [4.105365, 8.21268, 8.215952], [4.105754, 10.265176, 10.268448], [6.158341, 8.212883, 10.268366], [6.158341, 10.265094, 8.216155], [8.200626, 0.002503, 0.005775], [8.210928, 2.05423, 2.057502], [10.276724, 0.002503, 2.044592], [10.276724, 2.04132, 0.005775], [8.211325, 0.002503, 4.109991], [8.211521, 2.054312, 6.162975], [10.262353, 0.002503, 6.162975], [10.263814, 2.05423, 4.110388], [8.211325, 0.002503, 8.215959], [8.210928, 2.05423, 10.268448], [10.276724, 0.002503, 10.281358], [10.263814, 2.05423, 8.215562], [8.211325, 4.106719, 0.005775], [8.211521, 6.159703, 2.057584], [10.263814, 4.107116, 2.057502], [10.262353, 6.159703, 0.005775], [8.211318, 4.106727, 4.109999], [8.211644, 6.159703, 6.162975], [10.263732, 4.106523, 6.162975], [10.263732, 6.159703, 4.109795], [8.211318, 4.106727, 8.215952], [8.211521, 6.159703, 10.268366], [10.263814, 4.107116, 10.268448], [10.263732, 6.159703, 8.216155], [8.211325, 8.212687, 0.005775], [8.210928, 10.265176, 2.057502], [10.263814, 8.21229, 2.057502], [10.276724, 10.278086, 0.005775], [8.211318, 8.21268, 4.109999], [8.211521, 10.265094, 6.162975], [10.263732, 8.212883, 6.162975], [10.263814, 10.265176, 4.110388], [8.211318, 8.21268, 8.215952], [8.210928, 10.265176, 10.268448], [10.263814, 8.21229, 10.268448], [10.263814, 10.265176, 8.215562]]}}, {"cell": "clean Σ5(210) tilt boundary", "dft_version": "0.2.0", "k_mesh": [4, 4, 2], "energy_eV": -669141.2362920506, "stress_GPa": [[1.3057, 0.0132, -0.051], [0.0132, 1.2014, -0.0034], [-0.051, -0.0034, -0.1308]], "total_site_moment_bohr_magnetons": 0.0, "start_made_by": "relaxation in the learned potential PET-OMat", "start_angstrom": {"symbols": ["Ag", "Ag", "Ag", "Ag", "Ag", "Ag", "Ag", "Ag", "Ag", "Ag", "Ag", "Ag", "Ag", "Ag", "Ag", "Ag", "Ag", "Ag", "Ag", "Ag", "Ag", "Ag", "Ag", "Ag", "Ag", "Ag", "Ag", "Ag", "Ag", "Ag", "Ag", "Ag", "Ag", "Ag", "Ag", "Ag", "Ag", "Ag", "Ag", "Ag", "Ag", "Ag", "Ag", "Ag", "Ag", "Ag", "Ag", "Ag", "Ag", "Ag", "Ag", "Ag", "Ag", "Ag", "Ag", "Ag", "Ag", "Ag", "Ag", "Ag", "Ag", "Ag", "Ag", "Ag", "Ag", "Ag", "Ag", "Ag", "Ag", "Ag", "Ag", "Ag", "Ag", "Ag", "Ag", "Ag", "Ag", "Ag", "Ag", "Ag", "Ag", "Ag", "Ag", "Ag", "Ag", "Ag", "Ag", "Ag"], "cell": [[8.2096, 0.0, 0.0], [0.0, 9.178612, 0.0], [-2.086607, -0.99435, 21.018016]], "positions": [[4.089024, 8.256293, 16.627989], [6.142003, 0.903099, 17.234686], [4.088238, 2.681106, 18.264628], [4.086568, -0.025591, 19.234458], [6.138613, 1.785437, 20.091038], [6.138216, -0.969937, 21.029287], [2.067226, 1.858345, 0.949521], [4.119271, 3.669373, 1.806101], [4.117601, 0.962676, 2.775931], [2.063837, 2.740683, 3.805873], [2.064415, -0.023205, 4.41257], [4.09485, 1.889257, 15.314004], [6.152598, 3.696164, 14.006377], [2.047159, 0.931087, 13.394127], [4.10083, 2.707846, 12.372194], [4.102263, 0.012988, 11.399989], [2.05052, 1.821891, 10.520279], [4.103576, 3.630794, 9.64057], [4.10501, 0.935936, 8.668365], [6.158681, 2.712695, 7.646432], [2.053241, -0.052382, 7.034182], [4.11099, 1.754525, 5.726555], [6.141424, 3.666987, 16.627989], [-0.015197, 5.492405, 17.234686], [6.140638, 7.270412, 18.264628], [6.138968, 4.563715, 19.234458], [-0.018587, 6.374743, 20.091038], [-0.018984, 3.619369, 21.029287], [4.119626, 6.447651, 0.949521], [6.171671, 8.258678, 1.806101], [6.170001, 5.551982, 2.775931], [4.116237, 7.329989, 3.805873], [4.116815, 4.566101, 4.41257], [6.14725, 6.478562, 15.314004], [-0.004602, 8.28547, 14.006377], [4.099559, 5.520393, 13.394127], [6.15323, 7.297152, 12.372194], [6.154663, 4.602294, 11.399989], [4.10292, 6.411197, 10.520279], [6.155976, 8.2201, 9.64057], [6.15741, 5.525242, 8.668365], [0.001481, 7.302001, 7.646432], [4.105641, 4.536924, 7.034182], [6.16339, 6.343831, 5.726555], [-0.015776, 8.256293, 16.627989], [2.037203, 0.903099, 17.234686], [-0.016562, 2.681106, 18.264628], [-0.018232, -0.025591, 19.234458], [2.033813, 1.785437, 20.091038], [2.033416, -0.969937, 21.029287], [6.172026, 1.858345, 0.949521], [0.014471, 3.669373, 1.806101], [0.012801, 0.962676, 2.775931], [6.168637, 2.740683, 3.805873], [6.169215, -0.023205, 4.41257], [-0.00995, 1.889257, 15.314004], [2.047798, 3.696164, 14.006377], [6.151959, 0.931087, 13.394127], [-0.00397, 2.707846, 12.372194], [-0.002537, 0.012988, 11.399989], [6.15532, 1.821891, 10.520279], [-0.001224, 3.630794, 9.64057], [0.00021, 0.935936, 8.668365], [2.053881, 2.712695, 7.646432], [6.158041, -0.052382, 7.034182], [0.00619, 1.754525, 5.726555], [2.036624, 3.666987, 16.627989], [4.089603, 5.492405, 17.234686], [2.035838, 7.270412, 18.264628], [2.034168, 4.563715, 19.234458], [4.086213, 6.374743, 20.091038], [4.085816, 3.619369, 21.029287], [0.014826, 6.447651, 0.949521], [2.066871, 8.258678, 1.806101], [2.065201, 5.551982, 2.775931], [0.011437, 7.329989, 3.805873], [0.012015, 4.566101, 4.41257], [2.04245, 6.478562, 15.314004], [4.100198, 8.28547, 14.006377], [-0.005241, 5.520393, 13.394127], [2.04843, 7.297152, 12.372194], [2.049863, 4.602294, 11.399989], [-0.00188, 6.411197, 10.520279], [2.051176, 8.2201, 9.64057], [2.05261, 5.525242, 8.668365], [4.106281, 7.302001, 7.646432], [0.000841, 4.536924, 7.034182], [2.05859, 6.343831, 5.726555]]}, "relaxed_by_dft_angstrom": {"symbols": ["Ag", "Ag", "Ag", "Ag", "Ag", "Ag", "Ag", "Ag", "Ag", "Ag", "Ag", "Ag", "Ag", "Ag", "Ag", "Ag", "Ag", "Ag", "Ag", "Ag", "Ag", "Ag", "Ag", "Ag", "Ag", "Ag", "Ag", "Ag", "Ag", "Ag", "Ag", "Ag", "Ag", "Ag", "Ag", "Ag", "Ag", "Ag", "Ag", "Ag", "Ag", "Ag", "Ag", "Ag", "Ag", "Ag", "Ag", "Ag", "Ag", "Ag", "Ag", "Ag", "Ag", "Ag", "Ag", "Ag", "Ag", "Ag", "Ag", "Ag", "Ag", "Ag", "Ag", "Ag", "Ag", "Ag", "Ag", "Ag", "Ag", "Ag", "Ag", "Ag", "Ag", "Ag", "Ag", "Ag", "Ag", "Ag", "Ag", "Ag", "Ag", "Ag", "Ag", "Ag", "Ag", "Ag", "Ag", "Ag"], "cell": [[8.2096, 0.0, 0.0], [0.0, 9.178612, 0.0], [-2.086607, -0.99435, 21.018016]], "positions": [[4.089024, 8.256293, 16.627989], [6.142003, 0.903099, 17.234686], [4.088238, 2.681106, 18.264628], [4.086568, -0.025591, 19.234458], [6.138613, 1.785437, 20.091038], [6.138216, -0.969937, 21.029287], [2.067226, 1.858345, 0.949521], [4.119271, 3.669373, 1.806101], [4.117601, 0.962676, 2.775931], [2.063837, 2.740683, 3.805873], [2.064415, -0.023205, 4.41257], [4.09485, 1.889257, 15.314004], [6.152598, 3.696164, 14.006377], [2.047159, 0.931087, 13.394127], [4.10083, 2.707846, 12.372194], [4.102263, 0.012988, 11.399989], [2.05052, 1.821891, 10.520279], [4.103576, 3.630794, 9.64057], [4.10501, 0.935936, 8.668365], [6.158681, 2.712695, 7.646432], [2.053241, -0.052382, 7.034182], [4.11099, 1.754525, 5.726555], [6.141424, 3.666987, 16.627989], [-0.015197, 5.492405, 17.234686], [6.140638, 7.270412, 18.264628], [6.138968, 4.563715, 19.234458], [-0.018587, 6.374743, 20.091038], [-0.018984, 3.619369, 21.029287], [4.119626, 6.447651, 0.949521], [6.171671, 8.258679, 1.806101], [6.170001, 5.551982, 2.775931], [4.116237, 7.329989, 3.805873], [4.116815, 4.566101, 4.41257], [6.14725, 6.478563, 15.314004], [-0.004602, 8.28547, 14.006377], [4.099559, 5.520393, 13.394127], [6.15323, 7.297152, 12.372194], [6.154663, 4.602294, 11.399989], [4.10292, 6.411197, 10.520279], [6.155976, 8.2201, 9.64057], [6.15741, 5.525242, 8.668365], [0.001481, 7.302001, 7.646432], [4.105641, 4.536924, 7.034182], [6.16339, 6.343831, 5.726555], [-0.015776, 8.256293, 16.627989], [2.037203, 0.903099, 17.234686], [-0.016562, 2.681106, 18.264628], [-0.018232, -0.025591, 19.234458], [2.033813, 1.785437, 20.091038], [2.033416, -0.969937, 21.029287], [6.172026, 1.858345, 0.949521], [0.014471, 3.669373, 1.806101], [0.012801, 0.962676, 2.775931], [6.168637, 2.740683, 3.805873], [6.169215, -0.023205, 4.41257], [-0.00995, 1.889257, 15.314004], [2.047798, 3.696164, 14.006377], [6.151959, 0.931087, 13.394127], [-0.00397, 2.707846, 12.372194], [-0.002537, 0.012988, 11.399989], [6.15532, 1.821891, 10.520279], [-0.001224, 3.630794, 9.64057], [0.00021, 0.935936, 8.668365], [2.053881, 2.712695, 7.646432], [6.158041, -0.052382, 7.034182], [0.00619, 1.754525, 5.726555], [2.036624, 3.666987, 16.627989], [4.089603, 5.492405, 17.234686], [2.035838, 7.270412, 18.264628], [2.034168, 4.563715, 19.234458], [4.086213, 6.374743, 20.091038], [4.085816, 3.619369, 21.029287], [0.014826, 6.447651, 0.949521], [2.066871, 8.258679, 1.806101], [2.065201, 5.551982, 2.775931], [0.011437, 7.329989, 3.805873], [0.012015, 4.566101, 4.41257], [2.04245, 6.478563, 15.314004], [4.100198, 8.28547, 14.006377], [-0.005241, 5.520393, 13.394127], [2.04843, 7.297152, 12.372194], [2.049863, 4.602294, 11.399989], [-0.00188, 6.411197, 10.520279], [2.051176, 8.2201, 9.64057], [2.05261, 5.525242, 8.668365], [4.106281, 7.302001, 7.646432], [0.000841, 4.536924, 7.034182], [2.05859, 6.343831, 5.726555]]}}, {"cell": "Σ5(210) tilt boundary with one Ta", "site": "in place of one Ag, 0.0 Å from site 6, 12 neighbours at 2.78–2.96 Å and the next at 4.07", "energy_from_the_grain_eV": -0.165, "dft_version": "0.2.0", "k_mesh": [4, 4, 2], "energy_eV": -671479.4103414087, "stress_GPa": [[1.2813, 0.0051, -0.0365], [0.0051, 1.2599, 0.0672], [-0.0365, 0.0672, -0.0719]], "total_site_moment_bohr_magnetons": 0.0, "start_made_by": "relaxation in the learned potential PET-OMat", "start_angstrom": {"symbols": ["Ag", "Ag", "Ag", "Ag", "Ag", "Ag", "Ag", "Ag", "Ag", "Ag", "Ag", "Ag", "Ag", "Ag", "Ag", "Ag", "Ag", "Ag", "Ag", "Ag", "Ag", "Ag", "Ag", "Ag", "Ag", "Ag", "Ag", "Ag", "Ag", "Ag", "Ag", "Ag", "Ag", "Ag", "Ag", "Ag", "Ag", "Ag", "Ag", "Ag", "Ag", "Ag", "Ag", "Ag", "Ag", "Ag", "Ag", "Ag", "Ag", "Ag", "Ag", "Ag", "Ag", "Ag", "Ag", "Ag", "Ag", "Ag", "Ag", "Ag", "Ag", "Ag", "Ag", "Ag", "Ag", "Ag", "Ag", "Ag", "Ag", "Ag", "Ag", "Ag", "Ag", "Ta", "Ag", "Ag", "Ag", "Ag", "Ag", "Ag", "Ag", "Ag", "Ag", "Ag", "Ag", "Ag", "Ag", "Ag"], "cell": [[8.2096, 0.0, 0.0], [0.0, 9.178612, 0.0], [-2.086607, -0.99435, 21.018016]], "positions": [[4.086029, 8.245889, 16.640557], [6.143116, 0.892387, 17.241484], [4.086293, 2.669718, 18.273825], [4.085311, -0.033977, 19.240659], [6.135363, 1.776621, 20.099298], [6.149265, -0.982517, 21.045542], [2.065689, 1.840994, 0.959902], [4.118953, 3.665781, 1.815511], [4.096119, 0.947507, 2.775521], [2.062995, 2.756005, 3.825327], [2.064851, -0.01085, 4.438448], [4.095516, 1.884523, 15.32668], [6.153694, 3.702632, 14.017206], [2.047694, 0.940303, 13.400121], [4.102375, 2.715905, 12.380335], [4.104692, 0.020069, 11.408578], [2.052852, 1.830376, 10.524334], [4.103373, 3.638549, 9.642527], [4.110027, 0.943459, 8.676631], [6.159142, 2.72197, 7.657054], [2.054204, -0.041389, 7.066232], [4.119975, 1.769624, 5.729871], [6.136909, 3.658007, 16.638397], [-0.017372, 5.480598, 17.242315], [6.13854, 7.261775, 18.272604], [6.136129, 4.553359, 19.242599], [-0.019869, 6.373204, 20.106259], [-0.020003, 3.601834, 21.028212], [4.102159, 6.453866, 0.952351], [6.170592, 8.256248, 1.802479], [6.170025, 5.558007, 2.776736], [4.085032, 7.35321, 3.758818], [4.117479, 4.589709, 4.413801], [6.146698, 6.479077, 15.324843], [-0.003406, 8.294301, 14.009303], [4.102963, 5.528754, 13.406632], [6.153069, 7.304587, 12.381791], [6.155462, 4.607745, 11.409815], [4.107646, 6.415657, 10.530468], [6.15757, 8.227419, 9.646048], [6.158156, 5.528405, 8.673471], [-0.000268, 7.307703, 7.661062], [4.103353, 4.546618, 7.034253], [6.164029, 6.370538, 5.713267], [-0.0174, 8.244079, 16.631832], [2.031347, 0.893291, 17.23971], [-0.018045, 2.676933, 18.273433], [-0.019675, -0.026032, 19.23024], [2.034534, 1.775738, 20.097952], [2.019266, -0.981712, 21.046586], [6.170277, 1.853719, 0.959623], [0.012042, 3.66638, 1.816184], [0.033276, 0.94758, 2.775202], [6.16867, 2.748282, 3.806377], [6.168592, -0.020423, 4.409723], [-0.010939, 1.892535, 15.320401], [2.051139, 3.704898, 14.014903], [6.15469, 0.940105, 13.396903], [-0.001429, 2.717884, 12.378187], [-0.001299, 0.021979, 11.404162], [6.156185, 1.830429, 10.527964], [0.002303, 3.639418, 9.64349], [-0.003152, 0.944992, 8.674005], [2.05466, 2.716631, 7.6388], [6.157889, -0.044904, 7.034459], [-0.000814, 1.770489, 5.729514], [2.035845, 3.657959, 16.636892], [4.086496, 5.484103, 17.243371], [2.034227, 7.262216, 18.274256], [2.034608, 4.55305, 19.241036], [4.085565, 6.365164, 20.093432], [4.084085, 3.610722, 21.037137], [0.029494, 6.453382, 0.952378], [2.065984, 8.266065, 1.810765], [2.065391, 5.567296, 2.766929], [0.042919, 7.353416, 3.757823], [0.011061, 4.590604, 4.413924], [2.041709, 6.477308, 15.324634], [4.102626, 8.297514, 14.01877], [-0.00536, 5.528004, 13.404683], [2.052577, 7.300195, 12.387182], [2.052416, 4.609282, 11.405301], [-0.002685, 6.416185, 10.532305], [2.052605, 8.220895, 9.663617], [2.053139, 5.531816, 8.670988], [4.108579, 7.307607, 7.661369], [0.003431, 4.546113, 7.034135], [2.058988, 6.36591, 5.738115]]}, "relaxed_by_dft_angstrom": {"symbols": ["Ag", "Ag", "Ag", "Ag", "Ag", "Ag", "Ag", "Ag", "Ag", "Ag", "Ag", "Ag", "Ag", "Ag", "Ag", "Ag", "Ag", "Ag", "Ag", "Ag", "Ag", "Ag", "Ag", "Ag", "Ag", "Ag", "Ag", "Ag", "Ag", "Ag", "Ag", "Ag", "Ag", "Ag", "Ag", "Ag", "Ag", "Ag", "Ag", "Ag", "Ag", "Ag", "Ag", "Ag", "Ag", "Ag", "Ag", "Ag", "Ag", "Ag", "Ag", "Ag", "Ag", "Ag", "Ag", "Ag", "Ag", "Ag", "Ag", "Ag", "Ag", "Ag", "Ag", "Ag", "Ag", "Ag", "Ag", "Ag", "Ag", "Ag", "Ag", "Ag", "Ag", "Ta", "Ag", "Ag", "Ag", "Ag", "Ag", "Ag", "Ag", "Ag", "Ag", "Ag", "Ag", "Ag", "Ag", "Ag"], "cell": [[8.2096, 0.0, 0.0], [0.0, 9.178612, 0.0], [-2.086607, -0.99435, 21.018016]], "positions": [[4.089572, 8.23817, 16.634711], [6.144506, 0.885766, 17.22427], [4.085112, 2.66475, 18.265227], [4.084947, -0.035703, 19.235501], [6.13597, 1.774202, 20.09422], [6.151068, -0.978239, 21.043207], [2.067718, 1.847534, 0.953284], [4.124864, 3.665289, 1.814262], [4.097844, 0.953474, 2.785459], [2.065516, 2.764664, 3.827437], [2.060806, -0.006689, 4.45319], [4.09503, 1.877791, 15.321334], [6.156868, 3.698297, 14.020983], [2.048926, 0.936784, 13.406899], [4.102566, 2.716695, 12.384649], [4.103298, 0.022046, 11.410494], [2.052014, 1.830413, 10.525116], [4.099692, 3.637575, 9.646874], [4.109188, 0.943608, 8.679712], [6.15751, 2.723192, 7.66065], [2.054119, -0.040147, 7.072159], [4.122345, 1.779434, 5.736309], [6.140718, 3.647772, 16.634998], [-0.017036, 5.473559, 17.223406], [6.138127, 7.258157, 18.266999], [6.136162, 4.553089, 19.239431], [-0.017571, 6.378931, 20.099854], [-0.020684, 3.609115, 21.030425], [4.099119, 6.453529, 0.953543], [6.170418, 8.257191, 1.801684], [6.170454, 5.56318, 2.779512], [4.088888, 7.359631, 3.773488], [4.115762, 4.599219, 4.416952], [6.147925, 6.470023, 15.320599], [0.000253, 8.291163, 14.008326], [4.103598, 5.522961, 13.41975], [6.153024, 7.303638, 12.385263], [6.15509, 4.608205, 11.408612], [4.106712, 6.415073, 10.537024], [6.156254, 8.226861, 9.653236], [6.157151, 5.526631, 8.676709], [-0.00267, 7.312561, 7.659717], [4.107784, 4.545407, 7.034302], [6.162675, 6.38066, 5.720667], [-0.020654, 8.238681, 16.623913], [2.030557, 0.884168, 17.215898], [-0.016702, 2.674618, 18.27156], [-0.017366, -0.029731, 19.222669], [2.034634, 1.774056, 20.090314], [2.018649, -0.978055, 21.045019], [6.169632, 1.850726, 0.957861], [0.00656, 3.666767, 1.816136], [0.033567, 0.955731, 2.779877], [6.169005, 2.758386, 3.819217], [6.17361, -0.017064, 4.413472], [-0.010043, 1.885176, 15.314227], [2.048436, 3.704042, 14.01444], [6.154993, 0.932548, 13.40593], [-0.001806, 2.719023, 12.378576], [-0.001175, 0.023463, 11.402995], [6.15672, 1.829856, 10.530818], [0.004946, 3.637945, 9.645761], [-0.00398, 0.943919, 8.675974], [2.053875, 2.721528, 7.626844], [6.155547, -0.041255, 7.035677], [-0.004076, 1.780904, 5.735581], [2.032776, 3.649023, 16.629118], [4.088415, 5.472604, 17.229449], [2.03501, 7.259255, 18.262012], [2.035376, 4.55159, 19.237648], [4.083203, 6.366762, 20.090427], [4.083908, 3.610041, 21.033213], [0.030855, 6.454202, 0.950391], [2.064959, 8.276083, 1.820659], [2.063869, 5.564289, 2.769335], [0.039489, 7.356397, 3.769515], [0.01407, 4.597188, 4.419807], [2.042552, 6.464617, 15.320348], [4.100288, 8.293427, 14.019758], [-0.005525, 5.52396, 13.409681], [2.052698, 7.298648, 12.386506], [2.051958, 4.613566, 11.400511], [-0.003699, 6.418074, 10.53215], [2.053394, 8.218856, 9.66933], [2.052698, 5.5339, 8.667393], [4.109026, 7.310199, 7.663037], [-0.001991, 4.547163, 7.035876], [2.058348, 6.370561, 5.750491]]}}, {"cell": "Σ5(210) tilt boundary with one Ta", "site": "in place of one Ag, 0.0 Å from site 4, 12 neighbours at 2.80–2.98 Å and the next at 3.96", "energy_from_the_grain_eV": -0.134, "dft_version": "0.2.0", "k_mesh": [4, 4, 2], "energy_eV": -671479.3785506584, "stress_GPa": [[1.3451, 0.0019, -0.0416], [0.0019, 1.1817, -0.0633], [-0.0416, -0.0633, -0.012]], "total_site_moment_bohr_magnetons": 0.0, "start_made_by": "relaxation in the learned potential PET-OMat", "start_angstrom": {"symbols": ["Ag", "Ag", "Ag", "Ag", "Ag", "Ag", "Ag", "Ag", "Ta", "Ag", "Ag", "Ag", "Ag", "Ag", "Ag", "Ag", "Ag", "Ag", "Ag", "Ag", "Ag", "Ag", "Ag", "Ag", "Ag", "Ag", "Ag", "Ag", "Ag", "Ag", "Ag", "Ag", "Ag", "Ag", "Ag", "Ag", "Ag", "Ag", "Ag", "Ag", "Ag", "Ag", "Ag", "Ag", "Ag", "Ag", "Ag", "Ag", "Ag", "Ag", "Ag", "Ag", "Ag", "Ag", "Ag", "Ag", "Ag", "Ag", "Ag", "Ag", "Ag", "Ag", "Ag", "Ag", "Ag", "Ag", "Ag", "Ag", "Ag", "Ag", "Ag", "Ag", "Ag", "Ag", "Ag", "Ag", "Ag", "Ag", "Ag", "Ag", "Ag", "Ag", "Ag", "Ag", "Ag", "Ag", "Ag", "Ag"], "cell": [[8.2096, 0.0, 0.0], [0.0, 9.178612, 0.0], [-2.086607, -0.99435, 21.018016]], "positions": [[4.086671, 8.236318, 16.641835], [6.142922, 0.881816, 17.236825], [4.088331, 2.657935, 18.271213], [4.090541, -0.051355, 19.247757], [6.139931, 1.757564, 20.096726], [6.139689, -1.000886, 21.041105], [2.076986, 1.822569, 0.973739], [4.119516, 3.619284, 1.830719], [4.12038, 0.905018, 2.781006], [2.099204, 2.70884, 3.786665], [2.053514, -0.038812, 4.423214], [4.092504, 1.891528, 15.320154], [6.153811, 3.724555, 14.012882], [2.047704, 0.962199, 13.396464], [4.100868, 2.740921, 12.374947], [4.100636, 0.04593, 11.412598], [2.045438, 1.856645, 10.524674], [4.102613, 3.667071, 9.643318], [4.104169, 0.978513, 8.681072], [6.142549, 2.756493, 7.643517], [2.051979, -0.004347, 7.042811], [4.111192, 1.69122, 5.660635], [6.142145, 3.647483, 16.634518], [-0.014475, 5.471529, 17.246091], [6.141019, 7.246352, 18.277922], [6.139602, 4.535111, 19.244594], [-0.017419, 6.343446, 20.102027], [-0.01348, 3.586156, 21.039246], [4.12019, 6.412246, 0.952826], [6.157893, 8.239052, 1.822806], [6.172648, 5.529708, 2.780518], [4.117943, 7.344133, 3.806176], [4.118432, 4.572621, 4.42799], [6.149741, 6.48544, 15.32439], [-0.002901, 8.315634, 14.01627], [4.100602, 5.550233, 13.398513], [6.152717, 7.330947, 12.377754], [6.152624, 4.636457, 11.404631], [4.102155, 6.445904, 10.523755], [6.154755, 8.257802, 9.643917], [6.162066, 5.56818, 8.671279], [-0.000483, 7.348647, 7.621057], [4.102771, 4.590993, 7.046451], [6.158204, 6.354815, 5.73137], [-0.0138, 8.234381, 16.639034], [2.036535, 0.882548, 17.252828], [-0.015766, 2.658347, 18.271844], [-0.019456, -0.05187, 19.245329], [2.034765, 1.760594, 20.096113], [2.03384, -0.986579, 21.055082], [6.163361, 1.824155, 0.974367], [0.014999, 3.646181, 1.80845], [0.01427, 0.943271, 2.785706], [6.136925, 2.709133, 3.788623], [6.182931, -0.037375, 4.42369], [-0.009487, 1.889947, 15.321075], [2.045525, 3.7255, 14.011443], [6.150403, 0.959915, 13.395971], [-0.00431, 2.739009, 12.376174], [-0.003181, 0.044549, 11.404703], [6.158694, 1.856906, 10.524693], [-0.002944, 3.670279, 9.644885], [-0.002092, 0.978327, 8.667821], [2.065135, 2.756657, 7.647142], [6.154758, -0.005311, 7.042558], [0.005338, 1.800711, 5.730733], [2.036667, 3.645877, 16.632281], [4.090483, 5.471473, 17.241942], [2.036383, 7.245526, 18.275874], [2.036652, 4.535896, 19.243636], [4.087012, 6.344815, 20.10205], [4.082367, 3.585629, 21.039794], [0.015028, 6.415116, 0.9514], [2.081224, 8.23852, 1.822718], [2.064476, 5.53033, 2.780492], [0.011655, 7.291934, 3.802877], [0.014081, 4.531226, 4.419469], [2.040021, 6.479884, 15.32001], [4.098486, 8.312516, 14.020188], [-0.007128, 5.551924, 13.39085], [2.048661, 7.32906, 12.376327], [2.050243, 4.636551, 11.405188], [-0.003871, 6.448924, 10.519497], [2.050087, 8.258062, 9.643884], [2.044915, 5.568054, 8.672776], [4.104892, 7.349225, 7.652289], [-0.000779, 4.572238, 7.038592], [2.062327, 6.357317, 5.731465]]}, "relaxed_by_dft_angstrom": {"symbols": ["Ag", "Ag", "Ag", "Ag", "Ag", "Ag", "Ag", "Ag", "Ta", "Ag", "Ag", "Ag", "Ag", "Ag", "Ag", "Ag", "Ag", "Ag", "Ag", "Ag", "Ag", "Ag", "Ag", "Ag", "Ag", "Ag", "Ag", "Ag", "Ag", "Ag", "Ag", "Ag", "Ag", "Ag", "Ag", "Ag", "Ag", "Ag", "Ag", "Ag", "Ag", "Ag", "Ag", "Ag", "Ag", "Ag", "Ag", "Ag", "Ag", "Ag", "Ag", "Ag", "Ag", "Ag", "Ag", "Ag", "Ag", "Ag", "Ag", "Ag", "Ag", "Ag", "Ag", "Ag", "Ag", "Ag", "Ag", "Ag", "Ag", "Ag", "Ag", "Ag", "Ag", "Ag", "Ag", "Ag", "Ag", "Ag", "Ag", "Ag", "Ag", "Ag", "Ag", "Ag", "Ag", "Ag", "Ag", "Ag"], "cell": [[8.2096, 0.0, 0.0], [0.0, 9.178612, 0.0], [-2.086607, -0.99435, 21.018016]], "positions": [[4.08142, 8.223176, 16.638694], [6.14282, 0.865593, 17.220885], [4.087763, 2.653951, 18.260998], [4.090747, -0.051458, 19.243331], [6.139563, 1.7611, 20.087205], [6.137328, -0.99672, 21.036071], [2.075003, 1.829157, 0.972145], [4.121412, 3.623335, 1.814705], [4.117315, 0.934654, 2.802772], [2.078243, 2.710055, 3.799607], [2.056771, -0.04444, 4.432437], [4.094014, 1.881256, 15.317798], [6.154889, 3.722533, 14.014019], [2.047824, 0.950532, 13.414703], [4.101382, 2.737526, 12.380442], [4.099464, 0.045236, 11.419795], [2.050138, 1.857755, 10.534306], [4.101357, 3.666941, 9.638443], [4.10298, 0.977712, 8.68545], [6.142409, 2.765178, 7.649928], [2.045789, 0.005306, 7.046634], [4.109916, 1.711878, 5.682112], [6.141707, 3.636221, 16.629461], [-0.013798, 5.460197, 17.228774], [6.142056, 7.241572, 18.266603], [6.140528, 4.539353, 19.241207], [-0.01704, 6.349356, 20.096778], [-0.015691, 3.589235, 21.035195], [4.119249, 6.416372, 0.95235], [6.147503, 8.245367, 1.821966], [6.174693, 5.526551, 2.777365], [4.116412, 7.336088, 3.809583], [4.117692, 4.548594, 4.41781], [6.147386, 6.469447, 15.323057], [-0.005183, 8.306086, 14.020867], [4.100456, 5.541664, 13.404904], [6.151769, 7.327734, 12.377442], [6.150198, 4.636807, 11.398662], [4.10182, 6.445954, 10.5227], [6.153191, 8.261639, 9.65102], [6.159625, 5.577174, 8.667769], [-0.00012, 7.355479, 7.609554], [4.103874, 4.601687, 7.035294], [6.148277, 6.368165, 5.727346], [-0.005983, 8.225298, 16.636199], [2.036615, 0.875875, 17.238826], [-0.015762, 2.654837, 18.263188], [-0.021069, -0.051831, 19.244505], [2.035338, 1.763456, 20.081108], [2.034203, -0.975648, 21.056451], [6.164573, 1.829796, 0.972765], [0.014359, 3.646962, 1.809777], [0.013429, 0.936246, 2.783553], [6.157748, 2.710498, 3.803435], [6.177417, -0.041951, 4.432926], [-0.008991, 1.881454, 15.314691], [2.0466, 3.717192, 14.014851], [6.151878, 0.952263, 13.405972], [-0.004341, 2.735357, 12.38101], [-0.001578, 0.042429, 11.411554], [6.153214, 1.857702, 10.533744], [-0.001202, 3.672865, 9.650484], [-0.00071, 0.981765, 8.684097], [2.066234, 2.766383, 7.646868], [6.162599, 0.005252, 7.04717], [0.00758, 1.802811, 5.740637], [2.037436, 3.638752, 16.628747], [4.0886, 5.460645, 17.231066], [2.035901, 7.24345, 18.275326], [2.035318, 4.540932, 19.240375], [4.086923, 6.348607, 20.09826], [4.084021, 3.589214, 21.031301], [0.014152, 6.427131, 0.956007], [2.08861, 8.245634, 1.819317], [2.062518, 5.528678, 2.778597], [0.012117, 7.298732, 3.816287], [0.015161, 4.541701, 4.427342], [2.040634, 6.457546, 15.31864], [4.101107, 8.304203, 14.024153], [-0.005636, 5.543183, 13.389462], [2.049289, 7.325517, 12.377769], [2.052841, 4.635272, 11.403661], [-0.002961, 6.451858, 10.513883], [2.051614, 8.258433, 9.648876], [2.048059, 5.573408, 8.671733], [4.10439, 7.363928, 7.646311], [-0.001268, 4.577693, 7.040429], [2.074095, 6.366755, 5.730298]]}}, {"cell": "Σ5(210) tilt boundary with one Ta", "site": "in place of one Ag, 0.1 Å from site 2, 11 neighbours at 2.80–2.95 Å and the next at 3.86", "energy_from_the_grain_eV": -0.0, "dft_version": "0.2.0", "k_mesh": [4, 4, 2], "energy_eV": -671479.2454043749, "stress_GPa": [[1.3234, 0.0018, -0.0342], [0.0018, 1.2798, -0.0776], [-0.0342, -0.0776, -0.0136]], "total_site_moment_bohr_magnetons": 0.0, "start_made_by": "relaxation in the learned potential PET-OMat", "start_angstrom": {"symbols": ["Ag", "Ag", "Ag", "Ag", "Ag", "Ag", "Ag", "Ag", "Ag", "Ag", "Ag", "Ag", "Ag", "Ag", "Ag", "Ag", "Ag", "Ag", "Ag", "Ag", "Ag", "Ag", "Ag", "Ag", "Ag", "Ag", "Ag", "Ag", "Ag", "Ag", "Ag", "Ag", "Ag", "Ag", "Ag", "Ag", "Ag", "Ag", "Ag", "Ag", "Ag", "Ag", "Ag", "Ag", "Ag", "Ag", "Ag", "Ag", "Ag", "Ag", "Ag", "Ag", "Ag", "Ag", "Ag", "Ag", "Ag", "Ta", "Ag", "Ag", "Ag", "Ag", "Ag", "Ag", "Ag", "Ag", "Ag", "Ag", "Ag", "Ag", "Ag", "Ag", "Ag", "Ag", "Ag", "Ag", "Ag", "Ag", "Ag", "Ag", "Ag", "Ag", "Ag", "Ag", "Ag", "Ag", "Ag", "Ag"], "cell": [[8.2096, 0.0, 0.0], [0.0, 9.178612, 0.0], [-2.086607, -0.99435, 21.018016]], "positions": [[4.074275, 8.253479, 16.63772], [6.141776, 0.892536, 17.21496], [4.088588, 2.674365, 18.261451], [4.088403, -0.026688, 19.241778], [6.138163, 1.781901, 20.086448], [6.137844, -0.971161, 21.039883], [2.065252, 1.858967, 0.957312], [4.118933, 3.667853, 1.810626], [4.116071, 0.961603, 2.787357], [2.063269, 2.736745, 3.815899], [2.063693, -0.029939, 4.424704], [4.183578, 1.837433, 15.252034], [6.153929, 3.659787, 14.006097], [2.048251, 0.930346, 13.422729], [4.094838, 2.712414, 12.377625], [4.09889, 0.022068, 11.412765], [2.050821, 1.837267, 10.527187], [4.10139, 3.650377, 9.649854], [4.101771, 0.951993, 8.677993], [6.157657, 2.730463, 7.669768], [2.052037, -0.037736, 7.046454], [4.113519, 1.759291, 5.737047], [6.140551, 3.673797, 16.627995], [-0.016232, 5.490735, 17.249929], [6.140352, 7.272348, 18.273974], [6.139484, 4.557587, 19.234566], [-0.018118, 6.375597, 20.098199], [-0.018455, 3.616331, 21.030167], [4.118853, 6.444923, 0.952914], [6.172144, 8.255352, 1.812218], [6.17094, 5.546208, 2.779965], [4.116823, 7.325159, 3.807425], [4.116471, 4.562106, 4.421675], [6.146818, 6.495124, 15.336544], [-0.037283, 8.308681, 14.024691], [4.105445, 5.525482, 13.418332], [6.154279, 7.316889, 12.383794], [6.155162, 4.623621, 11.413516], [4.10096, 6.426282, 10.534512], [6.15612, 8.230519, 9.642172], [6.156435, 5.536177, 8.687268], [-0.005361, 7.317826, 7.656816], [4.105693, 4.552859, 7.044664], [6.162563, 6.345251, 5.735097], [-0.002101, 8.25355, 16.638312], [2.036584, 0.91097, 17.217361], [-0.017583, 2.673933, 18.262746], [-0.019928, -0.026884, 19.24273], [2.034441, 1.780107, 20.092172], [2.033183, -0.969282, 21.044115], [6.172574, 1.857372, 0.95847], [0.014142, 3.669068, 1.809741], [0.014287, 0.961641, 2.785407], [6.169141, 2.736723, 3.814609], [6.16989, -0.028514, 4.418419], [-0.094169, 1.836728, 15.255181], [2.049879, 3.705441, 14.011422], [6.153881, 0.921914, 13.276543], [0.00396, 2.712327, 12.379042], [0.000787, 0.022761, 11.413264], [6.155094, 1.831849, 10.547304], [0.001267, 3.650078, 9.650923], [0.001927, 0.952362, 8.677503], [2.053017, 2.727706, 7.652653], [6.157121, -0.031128, 7.042538], [0.003928, 1.760639, 5.736692], [2.034609, 3.653315, 16.630866], [4.08794, 5.490879, 17.249348], [2.035714, 7.273877, 18.278505], [2.033948, 4.561347, 19.236311], [4.086564, 6.374179, 20.096688], [4.084681, 3.615989, 21.029169], [0.015043, 6.443309, 0.948763], [2.065271, 8.256671, 1.815712], [2.065336, 5.547504, 2.782283], [0.010991, 7.32443, 3.805776], [0.012782, 4.562506, 4.42202], [2.042963, 6.471624, 15.325153], [4.13516, 8.30843, 14.024579], [-0.009676, 5.525307, 13.42009], [2.049221, 7.303432, 12.402684], [2.049926, 4.623596, 11.408227], [0.000744, 6.426686, 10.534901], [2.050595, 8.230671, 9.646964], [2.051578, 5.543233, 8.677347], [4.110841, 7.318701, 7.657465], [-0.002134, 4.551907, 7.04488], [2.058233, 6.352122, 5.740846]]}, "relaxed_by_dft_angstrom": {"symbols": ["Ag", "Ag", "Ag", "Ag", "Ag", "Ag", "Ag", "Ag", "Ag", "Ag", "Ag", "Ag", "Ag", "Ag", "Ag", "Ag", "Ag", "Ag", "Ag", "Ag", "Ag", "Ag", "Ag", "Ag", "Ag", "Ag", "Ag", "Ag", "Ag", "Ag", "Ag", "Ag", "Ag", "Ag", "Ag", "Ag", "Ag", "Ag", "Ag", "Ag", "Ag", "Ag", "Ag", "Ag", "Ag", "Ag", "Ag", "Ag", "Ag", "Ag", "Ag", "Ag", "Ag", "Ag", "Ag", "Ag", "Ag", "Ta", "Ag", "Ag", "Ag", "Ag", "Ag", "Ag", "Ag", "Ag", "Ag", "Ag", "Ag", "Ag", "Ag", "Ag", "Ag", "Ag", "Ag", "Ag", "Ag", "Ag", "Ag", "Ag", "Ag", "Ag", "Ag", "Ag", "Ag", "Ag", "Ag", "Ag"], "cell": [[8.2096, 0.0, 0.0], [0.0, 9.178612, 0.0], [-2.086607, -0.99435, 21.018016]], "positions": [[4.07292, 8.251657, 16.638636], [6.141416, 0.891201, 17.192526], [4.090219, 2.669312, 18.261947], [4.089066, -0.028626, 19.243292], [6.137684, 1.78027, 20.083908], [6.137585, -0.970135, 21.035395], [2.064054, 1.857995, 0.968543], [4.11814, 3.667099, 1.808279], [4.115335, 0.9649, 2.795177], [2.06456, 2.745018, 3.830267], [2.062683, -0.025966, 4.428985], [4.163637, 1.848105, 15.269368], [6.151885, 3.671823, 14.014075], [2.0489, 0.929327, 13.426328], [4.100957, 2.714322, 12.375667], [4.107827, 0.022143, 11.415297], [2.048732, 1.832683, 10.528524], [4.102079, 3.645199, 9.645747], [4.103001, 0.948264, 8.674163], [6.15804, 2.731079, 7.661618], [2.051248, -0.033114, 7.04431], [4.116972, 1.778691, 5.73559], [6.140929, 3.67897, 16.629205], [-0.013988, 5.485771, 17.250817], [6.139824, 7.27327, 18.270237], [6.138404, 4.556288, 19.237432], [-0.01748, 6.372785, 20.098784], [-0.020568, 3.614998, 21.032379], [4.118128, 6.445428, 0.958004], [6.174368, 8.257372, 1.811622], [6.170767, 5.551201, 2.77842], [4.118004, 7.33362, 3.817185], [4.120038, 4.564628, 4.420711], [6.149466, 6.481121, 15.336801], [-0.029334, 8.302676, 14.03615], [4.101551, 5.523646, 13.418732], [6.156025, 7.314584, 12.382908], [6.153504, 4.619443, 11.409382], [4.104149, 6.425911, 10.526715], [6.156969, 8.226595, 9.635555], [6.156543, 5.535388, 8.678942], [-0.005493, 7.320417, 7.631277], [4.10824, 4.555839, 7.037259], [6.162481, 6.35203, 5.722509], [0.001661, 8.250788, 16.644232], [2.036917, 0.908159, 17.219529], [-0.019595, 2.666859, 18.263904], [-0.019532, -0.029104, 19.249007], [2.035117, 1.773802, 20.096274], [2.033847, -0.971228, 21.048753], [6.173735, 1.854561, 0.963931], [0.014687, 3.6681, 1.806682], [0.015059, 0.963773, 2.787955], [6.168642, 2.743132, 3.815907], [6.171071, -0.022415, 4.419295], [-0.078125, 1.847487, 15.27033], [2.049925, 3.696676, 14.011319], [6.150756, 0.922482, 13.328829], [-0.004888, 2.713188, 12.37865], [-0.008572, 0.020387, 11.416125], [6.155849, 1.818704, 10.554091], [-0.000629, 3.647659, 9.647495], [0.000664, 0.950563, 8.671946], [2.053117, 2.733835, 7.643958], [6.157846, -0.029426, 7.035187], [0.002181, 1.776573, 5.730834], [2.035314, 3.650172, 16.631117], [4.086637, 5.485795, 17.245041], [2.036762, 7.267726, 18.283738], [2.034531, 4.553367, 19.245549], [4.086279, 6.373491, 20.097213], [4.086725, 3.614233, 21.03146], [0.015277, 6.445047, 0.950006], [2.063298, 8.258322, 1.81662], [2.064395, 5.55137, 2.785585], [0.010546, 7.329959, 3.818749], [0.009762, 4.564211, 4.420049], [2.040983, 6.453324, 15.328274], [4.12784, 8.300431, 14.031836], [-0.004391, 5.523843, 13.414774], [2.048675, 7.306966, 12.391182], [2.049805, 4.620123, 11.400389], [-0.002134, 6.425292, 10.523961], [2.050463, 8.231333, 9.648206], [2.051719, 5.546177, 8.667522], [4.111184, 7.322368, 7.631903], [-0.005242, 4.552994, 7.035272], [2.060617, 6.35697, 5.728499]]}}, {"cell": "clean Σ9(221) tilt boundary", "dft_version": "0.2.0", "k_mesh": [4, 4, 2], "energy_eV": -729973.9654584253, "stress_GPa": [[0.9094, 0.0, -0.0], [0.0, -0.1898, 0.0012], [-0.0, 0.0012, -0.1653]], "total_site_moment_bohr_magnetons": 0.0, "start_made_by": "relaxation in the learned potential PET-OMat", "start_angstrom": {"symbols": ["Ag", "Ag", "Ag", "Ag", "Ag", "Ag", "Ag", "Ag", "Ag", "Ag", "Ag", "Ag", "Ag", "Ag", "Ag", "Ag", "Ag", "Ag", "Ag", "Ag", "Ag", "Ag", "Ag", "Ag", "Ag", "Ag", "Ag", "Ag", "Ag", "Ag", "Ag", "Ag", "Ag", "Ag", "Ag", "Ag", "Ag", "Ag", "Ag", "Ag", "Ag", "Ag", "Ag", "Ag", "Ag", "Ag", "Ag", "Ag", "Ag", "Ag", "Ag", "Ag", "Ag", "Ag", "Ag", "Ag", "Ag", "Ag", "Ag", "Ag", "Ag", "Ag", "Ag", "Ag", "Ag", "Ag", "Ag", "Ag", "Ag", "Ag", "Ag", "Ag", "Ag", "Ag", "Ag", "Ag", "Ag", "Ag", "Ag", "Ag", "Ag", "Ag", "Ag", "Ag", "Ag", "Ag", "Ag", "Ag", "Ag", "Ag", "Ag", "Ag", "Ag", "Ag", "Ag", "Ag"], "cell": [[8.707596, 0.0, -0.0], [-0.0, 8.707596, -0.0], [0.0, -0.87076, 22.539511]], "positions": [[0.721107, 5.164327, 16.982692], [2.172373, 0.85327, 18.207372], [0.721107, 3.188183, 18.85959], [2.172373, 5.669962, 19.395938], [0.721107, -0.659623, 20.12996], [2.172373, 1.745143, 20.911504], [0.721107, 4.210205, 21.51801], [2.172373, 6.636723, 22.15543], [0.721107, 1.18628, 0.41057], [2.172373, 3.612797, 1.04799], [0.721107, 6.07786, 1.654497], [2.172373, 8.482626, 2.43604], [0.721107, 2.153041, 3.170062], [2.172373, 4.634819, 3.706411], [0.721107, 6.969732, 4.358628], [2.172373, 2.658675, 5.583309], [2.172373, 7.520952, 16.382705], [0.721107, 1.277627, 15.784224], [2.172373, 3.648886, 15.05628], [0.721107, 6.07953, 14.312937], [2.172373, -0.187838, 13.683051], [0.721107, 2.218915, 13.018023], [2.172373, 4.634779, 12.289835], [0.721107, 7.057175, 11.613167], [2.172373, 0.765828, 10.952833], [0.721107, 3.188224, 10.276165], [2.172373, 5.604088, 9.547977], [0.721107, 8.010841, 8.882949], [2.172373, 1.743473, 8.253064], [0.721107, 4.174116, 7.50972], [2.172373, 6.545376, 6.781776], [0.721107, 0.302051, 6.183296], [3.623639, 5.164327, 16.982692], [5.074905, 0.85327, 18.207372], [3.623639, 3.188183, 18.85959], [5.074905, 5.669962, 19.395938], [3.623639, -0.659623, 20.12996], [5.074905, 1.745143, 20.911504], [3.623639, 4.210205, 21.51801], [5.074905, 6.636723, 22.15543], [3.623639, 1.18628, 0.41057], [5.074905, 3.612797, 1.04799], [3.623639, 6.07786, 1.654497], [5.074905, 8.482626, 2.43604], [3.623639, 2.153041, 3.170062], [5.074905, 4.634819, 3.706411], [3.623639, 6.969732, 4.358628], [5.074905, 2.658675, 5.583309], [5.074905, 7.520952, 16.382705], [3.623639, 1.277627, 15.784224], [5.074905, 3.648886, 15.05628], [3.623639, 6.07953, 14.312937], [5.074905, -0.187838, 13.683051], [3.623639, 2.218915, 13.018023], [5.074905, 4.634779, 12.289835], [3.623639, 7.057175, 11.613167], [5.074905, 0.765828, 10.952833], [3.623639, 3.188224, 10.276165], [5.074905, 5.604088, 9.547977], [3.623639, 8.010841, 8.882949], [5.074905, 1.743473, 8.253064], [3.623639, 4.174116, 7.50972], [5.074905, 6.545376, 6.781776], [3.623639, 0.302051, 6.183296], [6.526171, 5.164327, 16.982692], [7.977437, 0.85327, 18.207372], [6.526171, 3.188183, 18.85959], [7.977437, 5.669962, 19.395938], [6.526171, -0.659623, 20.12996], [7.977437, 1.745143, 20.911504], [6.526171, 4.210205, 21.51801], [7.977437, 6.636723, 22.15543], [6.526171, 1.18628, 0.41057], [7.977437, 3.612797, 1.04799], [6.526171, 6.07786, 1.654497], [7.977437, 8.482626, 2.43604], [6.526171, 2.153041, 3.170062], [7.977437, 4.634819, 3.706411], [6.526171, 6.969732, 4.358628], [7.977437, 2.658675, 5.583309], [7.977437, 7.520952, 16.382705], [6.526171, 1.277627, 15.784224], [7.977437, 3.648886, 15.05628], [6.526171, 6.07953, 14.312937], [7.977437, -0.187838, 13.683051], [6.526171, 2.218915, 13.018023], [7.977437, 4.634779, 12.289835], [6.526171, 7.057175, 11.613167], [7.977437, 0.765828, 10.952833], [6.526171, 3.188224, 10.276165], [7.977437, 5.604088, 9.547977], [6.526171, 8.010841, 8.882949], [7.977437, 1.743473, 8.253064], [6.526171, 4.174116, 7.50972], [7.977437, 6.545376, 6.781776], [6.526171, 0.302051, 6.183296]]}, "relaxed_by_dft_angstrom": {"symbols": ["Ag", "Ag", "Ag", "Ag", "Ag", "Ag", "Ag", "Ag", "Ag", "Ag", "Ag", "Ag", "Ag", "Ag", "Ag", "Ag", "Ag", "Ag", "Ag", "Ag", "Ag", "Ag", "Ag", "Ag", "Ag", "Ag", "Ag", "Ag", "Ag", "Ag", "Ag", "Ag", "Ag", "Ag", "Ag", "Ag", "Ag", "Ag", "Ag", "Ag", "Ag", "Ag", "Ag", "Ag", "Ag", "Ag", "Ag", "Ag", "Ag", "Ag", "Ag", "Ag", "Ag", "Ag", "Ag", "Ag", "Ag", "Ag", "Ag", "Ag", "Ag", "Ag", "Ag", "Ag", "Ag", "Ag", "Ag", "Ag", "Ag", "Ag", "Ag", "Ag", "Ag", "Ag", "Ag", "Ag", "Ag", "Ag", "Ag", "Ag", "Ag", "Ag", "Ag", "Ag", "Ag", "Ag", "Ag", "Ag", "Ag", "Ag", "Ag", "Ag", "Ag", "Ag", "Ag", "Ag"], "cell": [[8.707596, 0.0, 0.0], [0.0, 8.707596, 0.0], [0.0, -0.87076, 22.539511]], "positions": [[0.721107, 5.164327, 16.982692], [2.172373, 0.85327, 18.207372], [0.721107, 3.188183, 18.85959], [2.172373, 5.669962, 19.395938], [0.721107, -0.659623, 20.12996], [2.172373, 1.745143, 20.911504], [0.721107, 4.210205, 21.51801], [2.172373, 6.636723, 22.15543], [0.721107, 1.18628, 0.41057], [2.172373, 3.612797, 1.04799], [0.721107, 6.07786, 1.654497], [2.172373, 8.482626, 2.43604], [0.721107, 2.153041, 3.170062], [2.172373, 4.634819, 3.706411], [0.721107, 6.969732, 4.358628], [2.172373, 2.658675, 5.583309], [2.172373, 7.520952, 16.382705], [0.721107, 1.277627, 15.784224], [2.172373, 3.648886, 15.05628], [0.721107, 6.07953, 14.312937], [2.172373, -0.187838, 13.683051], [0.721107, 2.218915, 13.018023], [2.172373, 4.634779, 12.289835], [0.721107, 7.057175, 11.613167], [2.172373, 0.765828, 10.952833], [0.721107, 3.188224, 10.276165], [2.172373, 5.604088, 9.547977], [0.721107, 8.010841, 8.882949], [2.172373, 1.743473, 8.253064], [0.721107, 4.174116, 7.50972], [2.172373, 6.545376, 6.781776], [0.721107, 0.302051, 6.183296], [3.623639, 5.164327, 16.982692], [5.074905, 0.85327, 18.207372], [3.623639, 3.188183, 18.85959], [5.074905, 5.669962, 19.395938], [3.623639, -0.659623, 20.12996], [5.074905, 1.745143, 20.911504], [3.623639, 4.210205, 21.51801], [5.074905, 6.636723, 22.15543], [3.623639, 1.18628, 0.41057], [5.074905, 3.612797, 1.04799], [3.623639, 6.07786, 1.654497], [5.074905, 8.482626, 2.43604], [3.623639, 2.153041, 3.170062], [5.074905, 4.634819, 3.706411], [3.623639, 6.969732, 4.358628], [5.074905, 2.658675, 5.583309], [5.074905, 7.520952, 16.382705], [3.623639, 1.277627, 15.784224], [5.074905, 3.648886, 15.05628], [3.623639, 6.07953, 14.312937], [5.074905, -0.187838, 13.683051], [3.623639, 2.218915, 13.018023], [5.074905, 4.634779, 12.289835], [3.623639, 7.057175, 11.613167], [5.074905, 0.765828, 10.952833], [3.623639, 3.188224, 10.276165], [5.074905, 5.604088, 9.547977], [3.623639, 8.010841, 8.882949], [5.074905, 1.743473, 8.253064], [3.623639, 4.174116, 7.50972], [5.074905, 6.545376, 6.781776], [3.623639, 0.302051, 6.183296], [6.526171, 5.164327, 16.982692], [7.977437, 0.85327, 18.207372], [6.526171, 3.188183, 18.85959], [7.977437, 5.669962, 19.395938], [6.526171, -0.659623, 20.12996], [7.977437, 1.745143, 20.911504], [6.526171, 4.210205, 21.51801], [7.977437, 6.636723, 22.15543], [6.526171, 1.18628, 0.41057], [7.977437, 3.612797, 1.04799], [6.526171, 6.07786, 1.654497], [7.977437, 8.482626, 2.43604], [6.526171, 2.153041, 3.170062], [7.977437, 4.634819, 3.706411], [6.526171, 6.969732, 4.358628], [7.977437, 2.658675, 5.583309], [7.977437, 7.520952, 16.382705], [6.526171, 1.277627, 15.784224], [7.977437, 3.648886, 15.05628], [6.526171, 6.07953, 14.312937], [7.977437, -0.187838, 13.683051], [6.526171, 2.218915, 13.018023], [7.977437, 4.634779, 12.289835], [6.526171, 7.057175, 11.613167], [7.977437, 0.765828, 10.952833], [6.526171, 3.188224, 10.276165], [7.977437, 5.604088, 9.547977], [6.526171, 8.010841, 8.882949], [7.977437, 1.743473, 8.253064], [6.526171, 4.174116, 7.50972], [7.977437, 6.545376, 6.781776], [6.526171, 0.302051, 6.183296]]}}, {"cell": "Σ9(221) tilt boundary with one Ta", "site": "in place of one Ag, 0.0 Å from site 10, with like sites only 2.90 Å apart, 12 neighbours at 2.84–2.92 Å and the next at 4.07", "energy_from_the_grain_eV": 0.04, "dft_version": "0.2.0", "k_mesh": [4, 4, 2], "energy_eV": -732311.9343681902, "stress_GPa": [[0.7794, -0.0, -0.0], [-0.0, -0.1498, 0.027], [-0.0, 0.027, -0.0333]], "total_site_moment_bohr_magnetons": 0.12, "start_made_by": "relaxation in the learned potential PET-OMat", "start_angstrom": {"symbols": ["Ag", "Ag", "Ag", "Ag", "Ag", "Ag", "Ag", "Ag", "Ag", "Ag", "Ag", "Ag", "Ag", "Ag", "Ag", "Ag", "Ag", "Ag", "Ag", "Ag", "Ag", "Ag", "Ag", "Ag", "Ag", "Ag", "Ag", "Ag", "Ag", "Ag", "Ag", "Ag", "Ag", "Ag", "Ag", "Ag", "Ag", "Ag", "Ag", "Ag", "Ag", "Ag", "Ag", "Ag", "Ag", "Ag", "Ag", "Ag", "Ag", "Ag", "Ag", "Ag", "Ag", "Ag", "Ag", "Ag", "Ag", "Ag", "Ag", "Ag", "Ag", "Ag", "Ag", "Ag", "Ag", "Ag", "Ag", "Ag", "Ag", "Ag", "Ag", "Ag", "Ag", "Ta", "Ag", "Ag", "Ag", "Ag", "Ag", "Ag", "Ag", "Ag", "Ag", "Ag", "Ag", "Ag", "Ag", "Ag", "Ag", "Ag", "Ag", "Ag", "Ag", "Ag", "Ag", "Ag"], "cell": [[8.707596, 0.0, 0.0], [0.0, 8.707596, 0.0], [0.0, -0.87076, 22.539511]], "positions": [[0.722953, 5.160959, 16.991341], [2.174602, 0.859024, 18.212047], [0.722172, 3.193721, 18.871], [2.170912, 5.679107, 19.404624], [0.722204, -0.64941, 20.137981], [2.178546, 1.752478, 20.911174], [0.706704, 4.206661, 21.542542], [2.171627, 6.642437, 22.167039], [0.712956, 1.220917, 0.417098], [2.154868, 3.629614, 1.056502], [0.714871, 6.066864, 1.667318], [2.170777, 8.500323, 2.428061], [0.711592, 2.185682, 3.152106], [2.185207, 4.652275, 3.736043], [0.724035, 6.992982, 4.357315], [2.177256, 2.651121, 5.587802], [2.173628, 7.521617, 16.387591], [0.722961, 1.274248, 15.786342], [2.173989, 3.647124, 15.06147], [0.722662, 6.075841, 14.319529], [2.173811, -0.190986, 13.684447], [0.722583, 2.217855, 13.021148], [2.173688, 4.632853, 12.291904], [0.721277, 7.053654, 11.618202], [2.172758, 0.762824, 10.95605], [0.721346, 3.187555, 10.277865], [2.172039, 5.60128, 9.546461], [0.721095, 8.004496, 8.888005], [2.170901, 1.741347, 8.2606], [0.720666, 4.171417, 7.502516], [2.174375, 6.537818, 6.773782], [0.724514, 0.299192, 6.1952], [3.624583, 5.168539, 16.986], [5.074564, 0.859024, 18.212047], [3.624583, 3.197942, 18.865956], [5.078254, 5.679107, 19.404624], [3.624583, -0.653907, 20.144454], [5.070621, 1.752478, 20.911174], [3.624583, 4.216023, 21.52059], [5.077539, 6.642437, 22.167039], [3.624583, 1.200863, 0.410574], [5.094298, 3.629614, 1.056502], [3.624583, 6.089975, 1.665864], [5.07839, 8.500323, 2.428061], [3.624583, 2.169771, 3.175715], [5.063959, 4.652275, 3.736043], [3.624583, 7.000763, 4.352625], [5.07191, 2.651121, 5.587802], [5.075538, 7.521617, 16.387591], [3.624583, 1.274297, 15.784495], [5.075177, 3.647124, 15.06147], [3.624583, 6.077854, 14.315196], [5.075355, -0.190986, 13.684447], [3.624583, 2.218154, 13.018721], [5.075479, 4.632853, 12.291904], [3.624583, 7.054242, 11.611508], [5.076408, 0.762824, 10.95605], [3.624583, 3.187342, 10.276084], [5.077127, 5.60128, 9.546461], [3.624583, 8.006902, 8.880448], [5.078265, 1.741347, 8.2606], [3.624583, 4.171847, 7.511882], [5.074791, 6.537818, 6.773782], [3.624583, 0.304759, 6.193027], [6.526213, 5.160959, 16.991341], [7.978381, 0.858692, 18.210646], [6.526994, 3.193721, 18.871], [7.978381, 5.683553, 19.400044], [6.526962, -0.64941, 20.137981], [7.978381, 1.765435, 20.935195], [6.542462, 4.206661, 21.542542], [7.978381, 6.653782, 22.16525], [6.53621, 1.220917, 0.417098], [7.978381, 3.628718, 1.084802], [6.534295, 6.066864, 1.667318], [7.978381, 8.490928, 2.439593], [6.537574, 2.185682, 3.152106], [7.978381, 4.646592, 3.724451], [6.525131, 6.992982, 4.357315], [7.978381, 2.646721, 5.580396], [7.978381, 7.517452, 16.386434], [6.526205, 1.274248, 15.786342], [7.978381, 3.646903, 15.060967], [6.526505, 6.075841, 14.319529], [7.978381, -0.189495, 13.686997], [6.526583, 2.217855, 13.021148], [7.978381, 4.633111, 12.294306], [6.527889, 7.053654, 11.618202], [7.978381, 0.764922, 10.955057], [6.52782, 3.187555, 10.277865], [7.978381, 5.599316, 9.54817], [6.528071, 8.004496, 8.888005], [7.978381, 1.7416, 8.253427], [6.5285, 4.171417, 7.502516], [7.978381, 6.538817, 6.775712], [6.524652, 0.299192, 6.1952]]}, "relaxed_by_dft_angstrom": {"symbols": ["Ag", "Ag", "Ag", "Ag", "Ag", "Ag", "Ag", "Ag", "Ag", "Ag", "Ag", "Ag", "Ag", "Ag", "Ag", "Ag", "Ag", "Ag", "Ag", "Ag", "Ag", "Ag", "Ag", "Ag", "Ag", "Ag", "Ag", "Ag", "Ag", "Ag", "Ag", "Ag", "Ag", "Ag", "Ag", "Ag", "Ag", "Ag", "Ag", "Ag", "Ag", "Ag", "Ag", "Ag", "Ag", "Ag", "Ag", "Ag", "Ag", "Ag", "Ag", "Ag", "Ag", "Ag", "Ag", "Ag", "Ag", "Ag", "Ag", "Ag", "Ag", "Ag", "Ag", "Ag", "Ag", "Ag", "Ag", "Ag", "Ag", "Ag", "Ag", "Ag", "Ag", "Ta", "Ag", "Ag", "Ag", "Ag", "Ag", "Ag", "Ag", "Ag", "Ag", "Ag", "Ag", "Ag", "Ag", "Ag", "Ag", "Ag", "Ag", "Ag", "Ag", "Ag", "Ag", "Ag"], "cell": [[8.707596, 0.0, 0.0], [0.0, 8.707596, 0.0], [0.0, -0.87076, 22.539511]], "positions": [[0.721733, 5.160002, 16.992662], [2.178882, 0.863458, 18.213353], [0.723134, 3.195726, 18.868592], [2.171282, 5.69154, 19.401119], [0.719267, -0.65201, 20.129389], [2.177579, 1.754418, 20.909166], [0.706413, 4.210649, 21.540977], [2.169839, 6.644128, 22.167738], [0.71524, 1.216237, 0.415292], [2.153956, 3.626469, 1.059406], [0.714666, 6.068018, 1.669178], [2.170531, 8.502448, 2.436373], [0.711079, 2.17258, 3.162168], [2.184303, 4.650153, 3.736953], [0.723413, 6.98809, 4.354036], [2.17681, 2.655721, 5.586313], [2.175292, 7.523797, 16.404895], [0.722263, 1.275072, 15.789081], [2.174954, 3.643172, 15.07256], [0.726525, 6.077344, 14.327188], [2.175243, -0.189596, 13.689064], [0.725139, 2.218739, 13.021423], [2.175333, 4.629252, 12.296041], [0.720906, 7.053459, 11.623684], [2.172932, 0.761223, 10.951003], [0.720541, 3.188845, 10.27521], [2.171751, 5.601173, 9.551808], [0.719141, 8.00229, 8.884646], [2.169259, 1.737336, 8.252727], [0.722137, 4.177077, 7.497476], [2.174591, 6.536239, 6.769726], [0.723378, 0.299841, 6.181411], [3.624583, 5.173787, 16.98488], [5.070284, 0.863458, 18.213353], [3.624583, 3.205852, 18.854012], [5.077884, 5.69154, 19.401119], [3.624583, -0.659162, 20.134111], [5.071587, 1.754418, 20.909166], [3.624583, 4.214056, 21.517452], [5.079328, 6.644128, 22.167738], [3.624583, 1.199403, 0.406491], [5.09521, 3.626469, 1.059406], [3.624583, 6.088772, 1.661512], [5.078635, 8.502448, 2.436373], [3.624583, 2.163213, 3.176203], [5.064863, 4.650153, 3.736953], [3.624583, 6.993488, 4.34944], [5.072356, 2.655721, 5.586313], [5.073874, 7.523797, 16.404895], [3.624583, 1.280775, 15.786677], [5.074213, 3.643172, 15.07256], [3.624583, 6.081676, 14.31588], [5.073923, -0.189596, 13.689064], [3.624583, 2.220255, 13.013541], [5.073833, 4.629252, 12.296041], [3.624583, 7.055509, 11.611252], [5.076234, 0.761223, 10.951003], [3.624583, 3.186278, 10.264433], [5.077415, 5.601173, 9.551808], [3.624583, 8.00571, 8.868909], [5.079907, 1.737336, 8.252727], [3.624583, 4.179139, 7.501499], [5.074575, 6.536239, 6.769726], [3.624583, 0.306747, 6.172937], [6.527433, 5.160002, 16.992662], [7.978381, 0.860165, 18.211061], [6.526032, 3.195726, 18.868592], [7.978381, 5.682148, 19.401892], [6.529899, -0.65201, 20.129389], [7.978381, 1.767267, 20.932445], [6.542753, 4.210649, 21.540977], [7.978381, 6.657681, 22.169248], [6.533926, 1.216237, 0.415292], [7.978381, 3.620834, 1.088446], [6.5345, 6.068018, 1.669178], [7.978381, 8.494997, 2.442588], [6.538087, 2.17258, 3.162168], [7.978381, 4.642252, 3.733939], [6.525754, 6.98809, 4.354036], [7.978381, 2.652822, 5.586606], [7.978381, 7.518626, 16.392734], [6.526903, 1.275072, 15.789081], [7.978381, 3.639216, 15.072966], [6.522641, 6.077344, 14.327188], [7.978381, -0.188512, 13.688455], [6.524027, 2.218739, 13.021423], [7.978381, 4.633161, 12.306714], [6.52826, 7.053459, 11.623684], [7.978381, 0.768057, 10.955535], [6.528625, 3.188845, 10.27521], [7.978381, 5.59746, 9.553232], [6.530025, 8.00229, 8.884646], [7.978381, 1.737167, 8.251712], [6.527029, 4.177077, 7.497476], [7.978381, 6.533576, 6.768683], [6.525788, 0.299841, 6.181411]]}}, {"cell": "Σ9(221) tilt boundary with one Ta", "site": "in place of one Ag, 0.0 Å from site 9, with like sites only 2.90 Å apart, 12 neighbours at 2.86–2.94 Å and the next at 4.03", "energy_from_the_grain_eV": 0.071, "dft_version": "0.2.0", "k_mesh": [4, 4, 2], "energy_eV": -732311.9026935656, "stress_GPa": [[0.7444, -0.0, -0.0], [-0.0, -0.1905, 0.04], [-0.0, 0.04, 0.0064]], "total_site_moment_bohr_magnetons": 0.0, "start_made_by": "relaxation in the learned potential PET-OMat", "start_angstrom": {"symbols": ["Ag", "Ag", "Ag", "Ag", "Ag", "Ag", "Ag", "Ag", "Ta", "Ag", "Ag", "Ag", "Ag", "Ag", "Ag", "Ag", "Ag", "Ag", "Ag", "Ag", "Ag", "Ag", "Ag", "Ag", "Ag", "Ag", "Ag", "Ag", "Ag", "Ag", "Ag", "Ag", "Ag", "Ag", "Ag", "Ag", "Ag", "Ag", "Ag", "Ag", "Ag", "Ag", "Ag", "Ag", "Ag", "Ag", "Ag", "Ag", "Ag", "Ag", "Ag", "Ag", "Ag", "Ag", "Ag", "Ag", "Ag", "Ag", "Ag", "Ag", "Ag", "Ag", "Ag", "Ag", "Ag", "Ag", "Ag", "Ag", "Ag", "Ag", "Ag", "Ag", "Ag", "Ag", "Ag", "Ag", "Ag", "Ag", "Ag", "Ag", "Ag", "Ag", "Ag", "Ag", "Ag", "Ag", "Ag", "Ag", "Ag", "Ag", "Ag", "Ag", "Ag", "Ag", "Ag", "Ag"], "cell": [[8.707596, 0.0, 0.0], [0.0, 8.707596, 0.0], [0.0, -0.87076, 22.539511]], "positions": [[0.722051, 5.171648, 16.99157], [2.173344, 0.864124, 18.211153], [0.722051, 3.195896, 18.867206], [2.17384, 5.669975, 19.404327], [0.722051, -0.643773, 20.156831], [2.173673, 1.741938, 20.91874], [0.722051, 4.211914, 21.522815], [2.17024, 6.648306, 22.166711], [0.722051, 1.178138, 0.379688], [2.166676, 3.588817, 1.04979], [0.722051, 6.058094, 1.658535], [2.159849, 8.482221, 2.417175], [0.722051, 2.131558, 3.137967], [2.173102, 4.633827, 3.709673], [0.722051, 6.976148, 4.357505], [2.165978, 2.666077, 5.590729], [2.170865, 7.526266, 16.399084], [0.722051, 1.285327, 15.790413], [2.172702, 3.659149, 15.059636], [0.722051, 6.087372, 14.321026], [2.172379, -0.1818, 13.691672], [0.722051, 2.225738, 13.023818], [2.173182, 4.642932, 12.293742], [0.722051, 7.064037, 11.618578], [2.173501, 0.772933, 10.959921], [0.722051, 3.195642, 10.279551], [2.173833, 5.612715, 9.550863], [0.722051, 8.018629, 8.889254], [2.174755, 1.749719, 8.258596], [0.722051, 4.183724, 7.515184], [2.172859, 6.555869, 6.783898], [0.722051, 0.305749, 6.188471], [3.625292, 5.172634, 16.989685], [5.075849, 0.869489, 18.209936], [3.627723, 3.195991, 18.865841], [5.075849, 5.672717, 19.404779], [3.632417, -0.661901, 20.120451], [5.075849, 1.739278, 20.913795], [3.626805, 4.211071, 21.525388], [5.075849, 6.635651, 22.158763], [3.606334, 1.184462, 0.413451], [5.075849, 3.609409, 1.05518], [3.62469, 6.077087, 1.660231], [5.075849, 8.484978, 2.44424], [3.626424, 2.146583, 3.187287], [5.075849, 4.631024, 3.699132], [3.625396, 6.965015, 4.365941], [5.075849, 2.668715, 5.58516], [5.075849, 7.529112, 16.399563], [3.622605, 1.282729, 15.789118], [5.075849, 3.654177, 15.066651], [3.623962, 6.088708, 14.321882], [5.075849, -0.18257, 13.695396], [3.624043, 2.225855, 13.025013], [5.075849, 4.641339, 12.299734], [3.624848, 7.065, 11.620333], [5.075849, 0.773158, 10.961845], [3.624818, 3.195332, 10.281446], [5.075849, 5.611903, 9.55955], [3.625073, 8.021108, 8.8885], [5.075849, 1.750971, 8.255711], [3.625753, 4.182428, 7.514219], [5.075849, 6.553807, 6.798594], [3.624906, 0.309421, 6.180675], [6.526406, 5.172634, 16.989685], [7.978354, 0.864124, 18.211153], [6.523975, 3.195991, 18.865841], [7.977858, 5.669975, 19.404327], [6.519281, -0.661901, 20.120451], [7.978025, 1.741938, 20.91874], [6.524893, 4.211071, 21.525388], [7.981458, 6.648306, 22.166711], [6.545364, 1.184462, 0.413451], [7.985023, 3.588817, 1.04979], [6.527008, 6.077087, 1.660231], [7.991849, 8.482221, 2.417175], [6.525274, 2.146583, 3.187287], [7.978596, 4.633827, 3.709673], [6.526303, 6.965015, 4.365941], [7.98572, 2.666077, 5.590729], [7.980833, 7.526266, 16.399084], [6.529093, 1.282729, 15.789118], [7.978996, 3.659149, 15.059636], [6.527736, 6.088708, 14.321882], [7.979319, -0.1818, 13.691672], [6.527655, 2.225855, 13.025013], [7.978517, 4.642932, 12.293742], [6.52685, 7.065, 11.620333], [7.978197, 0.772933, 10.959921], [6.52688, 3.195332, 10.281446], [7.977865, 5.612715, 9.550863], [6.526625, 8.021108, 8.8885], [7.976943, 1.749719, 8.258596], [6.525945, 4.182428, 7.514219], [7.978839, 6.555869, 6.783898], [6.526793, 0.309421, 6.180675]]}, "relaxed_by_dft_angstrom": {"symbols": ["Ag", "Ag", "Ag", "Ag", "Ag", "Ag", "Ag", "Ag", "Ta", "Ag", "Ag", "Ag", "Ag", "Ag", "Ag", "Ag", "Ag", "Ag", "Ag", "Ag", "Ag", "Ag", "Ag", "Ag", "Ag", "Ag", "Ag", "Ag", "Ag", "Ag", "Ag", "Ag", "Ag", "Ag", "Ag", "Ag", "Ag", "Ag", "Ag", "Ag", "Ag", "Ag", "Ag", "Ag", "Ag", "Ag", "Ag", "Ag", "Ag", "Ag", "Ag", "Ag", "Ag", "Ag", "Ag", "Ag", "Ag", "Ag", "Ag", "Ag", "Ag", "Ag", "Ag", "Ag", "Ag", "Ag", "Ag", "Ag", "Ag", "Ag", "Ag", "Ag", "Ag", "Ag", "Ag", "Ag", "Ag", "Ag", "Ag", "Ag", "Ag", "Ag", "Ag", "Ag", "Ag", "Ag", "Ag", "Ag", "Ag", "Ag", "Ag", "Ag", "Ag", "Ag", "Ag", "Ag"], "cell": [[8.707596, 0.0, 0.0], [0.0, 8.707596, 0.0], [0.0, -0.87076, 22.539511]], "positions": [[0.722051, 5.174429, 16.992914], [2.174617, 0.856731, 18.218207], [0.722051, 3.189589, 18.853059], [2.169743, 5.68159, 19.400004], [0.722051, -0.64444, 20.154117], [2.173275, 1.742184, 20.917796], [0.722051, 4.22007, 21.512626], [2.171187, 6.652332, 22.168994], [0.722051, 1.177986, 0.398333], [2.163976, 3.592286, 1.050072], [0.722051, 6.060164, 1.65846], [2.16227, 8.483616, 2.436153], [0.722051, 2.133253, 3.151902], [2.17066, 4.627668, 3.714288], [0.722051, 6.968965, 4.361052], [2.166815, 2.66522, 5.590383], [2.17061, 7.526801, 16.40728], [0.722051, 1.288429, 15.796367], [2.171376, 3.6541, 15.070587], [0.722051, 6.088789, 14.322552], [2.172368, -0.179669, 13.696389], [0.722051, 2.226721, 13.020759], [2.174182, 4.640646, 12.297303], [0.722051, 7.063187, 11.619873], [2.174333, 0.771797, 10.957311], [0.722051, 3.196268, 10.274287], [2.175253, 5.611066, 9.55093], [0.722051, 8.01537, 8.884118], [2.174699, 1.745562, 8.254329], [0.722051, 4.188551, 7.506909], [2.174645, 6.554482, 6.78048], [0.722051, 0.304933, 6.173802], [3.625107, 5.17492, 16.988455], [5.075849, 0.870377, 18.217455], [3.62348, 3.197798, 18.853801], [5.075849, 5.682405, 19.396658], [3.632533, -0.666558, 20.121122], [5.075849, 1.743649, 20.911933], [3.623478, 4.21302, 21.51671], [5.075849, 6.633359, 22.163089], [3.60808, 1.184116, 0.412734], [5.075849, 3.60857, 1.051686], [3.619564, 6.075735, 1.657731], [5.075849, 8.490703, 2.448302], [3.626154, 2.140873, 3.185391], [5.075849, 4.627957, 3.699467], [3.627788, 6.954691, 4.363652], [5.075849, 2.678167, 5.587497], [5.075849, 7.532452, 16.414081], [3.622054, 1.289955, 15.797969], [5.075849, 3.65202, 15.077018], [3.623596, 6.092282, 14.324214], [5.075849, -0.180515, 13.704454], [3.623566, 2.228853, 13.026357], [5.075849, 4.639566, 12.30425], [3.62563, 7.064961, 11.621208], [5.075849, 0.773619, 10.965779], [3.626092, 3.193686, 10.275014], [5.075849, 5.608103, 9.562131], [3.626709, 8.01948, 8.883242], [5.075849, 1.742875, 8.249038], [3.625581, 4.187295, 7.504939], [5.075849, 6.550618, 6.796025], [3.626894, 0.30848, 6.16035], [6.526591, 5.17492, 16.988455], [7.977081, 0.856731, 18.218207], [6.528218, 3.197798, 18.853801], [7.981955, 5.68159, 19.400004], [6.519165, -0.666558, 20.121122], [7.978423, 1.742184, 20.917796], [6.52822, 4.21302, 21.51671], [7.980511, 6.652332, 22.168994], [6.543618, 1.184116, 0.412734], [7.987722, 3.592286, 1.050072], [6.532134, 6.075735, 1.657731], [7.989428, 8.483616, 2.436153], [6.525544, 2.140873, 3.185391], [7.981038, 4.627668, 3.714288], [6.52391, 6.954691, 4.363652], [7.984883, 2.66522, 5.590383], [7.981088, 7.526801, 16.40728], [6.529644, 1.289955, 15.797969], [7.980322, 3.6541, 15.070587], [6.528102, 6.092282, 14.324214], [7.97933, -0.179669, 13.696389], [6.528132, 2.228853, 13.026357], [7.977516, 4.640646, 12.297303], [6.526068, 7.064961, 11.621208], [7.977365, 0.771797, 10.957311], [6.525606, 3.193686, 10.275014], [7.976445, 5.611066, 9.55093], [6.524989, 8.01948, 8.883242], [7.976999, 1.745562, 8.254329], [6.526117, 4.187295, 7.504939], [7.977053, 6.554482, 6.78048], [6.524804, 0.30848, 6.16035]]}}, {"cell": "Σ9(221) tilt boundary with one Ta", "site": "in place of one Ag, 0.0 Å from site 7, with like sites only 2.90 Å apart, 11 neighbours at 2.83–2.91 Å and the next at 4.06", "energy_from_the_grain_eV": 0.185, "dft_version": "0.2.0", "k_mesh": [4, 4, 2], "energy_eV": -732311.7891502029, "stress_GPa": [[0.8401, -0.0, -0.0], [-0.0, -0.1213, 0.1166], [-0.0, 0.1166, -0.0177]], "total_site_moment_bohr_magnetons": 0.0, "start_made_by": "relaxation in the learned potential PET-OMat", "start_angstrom": {"symbols": ["Ag", "Ag", "Ag", "Ag", "Ag", "Ag", "Ag", "Ag", "Ag", "Ag", "Ag", "Ag", "Ag", "Ag", "Ag", "Ag", "Ag", "Ag", "Ag", "Ag", "Ag", "Ag", "Ag", "Ag", "Ag", "Ag", "Ag", "Ag", "Ag", "Ta", "Ag", "Ag", "Ag", "Ag", "Ag", "Ag", "Ag", "Ag", "Ag", "Ag", "Ag", "Ag", "Ag", "Ag", "Ag", "Ag", "Ag", "Ag", "Ag", "Ag", "Ag", "Ag", "Ag", "Ag", "Ag", "Ag", "Ag", "Ag", "Ag", "Ag", "Ag", "Ag", "Ag", "Ag", "Ag", "Ag", "Ag", "Ag", "Ag", "Ag", "Ag", "Ag", "Ag", "Ag", "Ag", "Ag", "Ag", "Ag", "Ag", "Ag", "Ag", "Ag", "Ag", "Ag", "Ag", "Ag", "Ag", "Ag", "Ag", "Ag", "Ag", "Ag", "Ag", "Ag", "Ag", "Ag"], "cell": [[8.707596, 0.0, 0.0], [0.0, 8.707596, 0.0], [0.0, -0.87076, 22.539511]], "positions": [[0.722051, 5.163843, 16.98311], [2.17292, 0.862479, 18.212353], [0.722051, 3.197131, 18.872237], [2.172095, 5.679268, 19.399992], [0.722051, -0.6486, 20.137381], [2.172799, 1.75449, 20.92174], [0.722051, 4.219041, 21.529131], [2.172589, 6.6492, 22.161605], [0.722051, 1.200063, 0.423938], [2.174009, 3.622582, 1.064978], [0.722051, 6.090734, 1.663087], [2.172576, 8.499005, 2.449429], [0.722051, 2.162346, 3.191098], [2.172891, 4.649057, 3.725215], [0.722051, 6.986654, 4.358036], [2.16109, 2.691047, 5.602307], [2.17254, 7.525299, 16.38692], [0.722051, 1.280582, 15.786757], [2.173524, 3.650917, 15.053302], [0.722051, 6.08321, 14.31488], [2.173289, -0.184615, 13.682473], [0.722051, 2.22145, 13.012347], [2.17308, 4.634262, 12.293152], [0.722051, 7.059359, 11.615571], [2.17311, 0.761166, 10.952174], [0.722051, 3.199297, 10.249319], [2.168735, 5.601229, 9.546896], [0.722051, 8.002515, 8.872848], [2.172208, 1.742503, 8.255461], [0.722051, 4.14122, 7.552327], [2.15807, 6.488977, 6.766918], [0.722051, 0.300199, 6.181198], [3.622894, 5.166035, 16.986882], [5.075849, 0.864197, 18.208962], [3.624356, 3.196385, 18.871015], [5.075849, 5.678186, 19.400882], [3.625337, -0.650506, 20.133543], [5.075849, 1.75322, 20.918642], [3.6228, 4.221061, 21.526105], [5.075849, 6.645152, 22.163014], [3.623946, 1.196332, 0.415914], [5.075849, 3.624945, 1.051537], [3.618817, 6.08717, 1.66175], [5.075849, 8.487023, 2.432366], [3.630343, 2.154976, 3.180955], [5.075849, 4.645505, 3.702967], [3.627204, 6.98527, 4.35995], [5.075849, 2.679161, 5.591433], [5.075849, 7.522681, 16.39039], [3.623056, 1.279954, 15.785898], [5.075849, 3.650116, 15.06122], [3.622971, 6.08237, 14.317751], [5.075849, -0.183715, 13.69416], [3.625888, 2.219209, 13.016958], [5.075849, 4.639318, 12.297961], [3.627103, 7.060257, 11.618891], [5.075849, 0.758672, 10.950774], [3.630604, 3.183728, 10.285734], [5.075849, 5.597097, 9.558037], [3.624695, 7.998463, 8.877679], [5.075849, 1.734971, 8.257754], [3.605042, 4.172909, 7.520904], [5.075849, 6.543203, 6.776903], [3.62059, 0.309222, 6.18342], [6.528804, 5.166035, 16.986882], [7.978778, 0.862479, 18.212353], [6.527343, 3.196385, 18.871015], [7.979603, 5.679268, 19.399992], [6.526361, -0.650506, 20.133543], [7.978899, 1.75449, 20.92174], [6.528899, 4.221061, 21.526105], [7.979109, 6.6492, 22.161605], [6.527752, 1.196332, 0.415914], [7.97769, 3.622582, 1.064978], [6.532882, 6.08717, 1.66175], [7.979123, 8.499005, 2.449429], [6.521355, 2.154976, 3.180955], [7.978807, 4.649057, 3.725215], [6.524494, 6.98527, 4.35995], [7.990609, 2.691047, 5.602307], [7.979158, 7.525299, 16.38692], [6.528642, 1.279954, 15.785898], [7.978175, 3.650917, 15.053302], [6.528727, 6.08237, 14.317751], [7.978409, -0.184615, 13.682473], [6.52581, 2.219209, 13.016958], [7.978618, 4.634262, 12.293152], [6.524595, 7.060257, 11.618891], [7.978588, 0.761166, 10.952174], [6.521094, 3.183728, 10.285734], [7.982964, 5.601229, 9.546896], [6.527003, 7.998463, 8.877679], [7.979491, 1.742503, 8.255461], [6.546656, 4.172909, 7.520904], [7.993628, 6.488977, 6.766918], [6.531109, 0.309222, 6.18342]]}, "relaxed_by_dft_angstrom": {"symbols": ["Ag", "Ag", "Ag", "Ag", "Ag", "Ag", "Ag", "Ag", "Ag", "Ag", "Ag", "Ag", "Ag", "Ag", "Ag", "Ag", "Ag", "Ag", "Ag", "Ag", "Ag", "Ag", "Ag", "Ag", "Ag", "Ag", "Ag", "Ag", "Ag", "Ta", "Ag", "Ag", "Ag", "Ag", "Ag", "Ag", "Ag", "Ag", "Ag", "Ag", "Ag", "Ag", "Ag", "Ag", "Ag", "Ag", "Ag", "Ag", "Ag", "Ag", "Ag", "Ag", "Ag", "Ag", "Ag", "Ag", "Ag", "Ag", "Ag", "Ag", "Ag", "Ag", "Ag", "Ag", "Ag", "Ag", "Ag", "Ag", "Ag", "Ag", "Ag", "Ag", "Ag", "Ag", "Ag", "Ag", "Ag", "Ag", "Ag", "Ag", "Ag", "Ag", "Ag", "Ag", "Ag", "Ag", "Ag", "Ag", "Ag", "Ag", "Ag", "Ag", "Ag", "Ag", "Ag", "Ag"], "cell": [[8.707596, 0.0, 0.0], [0.0, 8.707596, 0.0], [0.0, -0.87076, 22.539511]], "positions": [[0.722051, 5.167567, 16.982306], [2.172751, 0.862151, 18.21795], [0.722051, 3.199025, 18.854962], [2.170759, 5.688531, 19.396832], [0.722051, -0.652959, 20.132994], [2.175159, 1.758775, 20.914948], [0.722051, 4.217882, 21.519442], [2.170662, 6.646166, 22.167856], [0.722051, 1.199805, 0.41228], [2.174994, 3.622993, 1.065959], [0.722051, 6.081329, 1.667351], [2.171763, 8.500001, 2.451419], [0.722051, 2.154057, 3.176804], [2.174854, 4.641526, 3.740017], [0.722051, 6.977215, 4.356685], [2.162465, 2.662092, 5.589296], [2.172893, 7.526795, 16.401427], [0.722051, 1.278442, 15.791616], [2.171856, 3.642545, 15.067714], [0.722051, 6.087009, 14.320204], [2.173807, -0.182193, 13.688333], [0.722051, 2.226096, 13.010254], [2.174236, 4.631252, 12.299084], [0.722051, 7.053916, 11.618405], [2.170424, 0.767771, 10.955433], [0.722051, 3.21309, 10.238071], [2.169037, 5.598501, 9.543221], [0.722051, 8.012142, 8.882568], [2.169331, 1.750354, 8.25572], [0.722051, 4.161828, 7.503295], [2.163891, 6.502529, 6.769491], [0.722051, 0.28565, 6.180032], [3.622099, 5.168254, 16.987164], [5.075849, 0.863151, 18.215511], [3.625711, 3.199232, 18.858901], [5.075849, 5.686987, 19.394355], [3.624683, -0.657588, 20.130435], [5.075849, 1.755412, 20.912567], [3.624758, 4.223401, 21.520577], [5.075849, 6.643905, 22.167647], [3.623143, 1.195085, 0.409077], [5.075849, 3.622238, 1.055419], [3.618983, 6.082984, 1.667331], [5.075849, 8.488218, 2.435735], [3.631395, 2.150757, 3.172151], [5.075849, 4.650582, 3.718282], [3.622114, 6.986836, 4.360242], [5.075849, 2.667984, 5.584175], [5.075849, 7.523607, 16.403812], [3.623663, 1.284025, 15.796059], [5.075849, 3.645525, 15.074605], [3.620284, 6.084325, 14.321573], [5.075849, -0.180247, 13.704509], [3.627823, 2.223043, 13.017635], [5.075849, 4.64395, 12.303575], [3.62605, 7.063188, 11.619911], [5.075849, 0.759701, 10.95162], [3.630104, 3.186008, 10.282515], [5.075849, 5.591592, 9.556917], [3.621521, 8.001374, 8.880516], [5.075849, 1.73833, 8.255815], [3.605829, 4.172983, 7.50489], [5.075849, 6.538509, 6.778306], [3.621104, 0.304624, 6.184662], [6.529599, 5.168254, 16.987164], [7.978947, 0.862151, 18.21795], [6.525987, 3.199232, 18.858901], [7.980939, 5.688531, 19.396832], [6.527015, -0.657588, 20.130435], [7.976539, 1.758775, 20.914948], [6.52694, 4.223401, 21.520577], [7.981036, 6.646166, 22.167856], [6.528555, 1.195085, 0.409077], [7.976704, 3.622993, 1.065959], [6.532716, 6.082984, 1.667331], [7.979935, 8.500001, 2.451419], [6.520303, 2.150757, 3.172151], [7.976844, 4.641526, 3.740017], [6.529584, 6.986836, 4.360242], [7.989233, 2.662092, 5.589296], [7.978806, 7.526795, 16.401427], [6.528035, 1.284025, 15.796059], [7.979843, 3.642545, 15.067714], [6.531414, 6.084325, 14.321573], [7.977891, -0.182193, 13.688333], [6.523875, 2.223043, 13.017635], [7.977463, 4.631252, 12.299084], [6.525648, 7.063188, 11.619911], [7.981275, 0.767771, 10.955433], [6.521594, 3.186008, 10.282515], [7.982661, 5.598501, 9.543221], [6.530177, 8.001374, 8.880516], [7.982367, 1.750354, 8.25572], [6.545869, 4.172983, 7.50489], [7.987807, 6.502529, 6.769491], [6.530595, 0.304624, 6.184662]]}}, {"cell": "clean Σ5(100) twist boundary", "dft_version": "0.2.0", "k_mesh": [4, 4, 2], "energy_eV": -760389.0121489483, "stress_GPa": [[1.06, -0.0286, 0.0035], [-0.0286, 1.1029, 0.0017], [0.0035, 0.0017, 0.3469]], "total_site_moment_bohr_magnetons": 0.0, "start_made_by": "relaxation in the learned potential PET-OMat", "start_angstrom": {"symbols": ["Ag", "Ag", "Ag", "Ag", "Ag", "Ag", "Ag", "Ag", "Ag", "Ag", "Ag", "Ag", "Ag", "Ag", "Ag", "Ag", "Ag", "Ag", "Ag", "Ag", "Ag", "Ag", "Ag", "Ag", "Ag", "Ag", "Ag", "Ag", "Ag", "Ag", "Ag", "Ag", "Ag", "Ag", "Ag", "Ag", "Ag", "Ag", "Ag", "Ag", "Ag", "Ag", "Ag", "Ag", "Ag", "Ag", "Ag", "Ag", "Ag", "Ag", "Ag", "Ag", "Ag", "Ag", "Ag", "Ag", "Ag", "Ag", "Ag", "Ag", "Ag", "Ag", "Ag", "Ag", "Ag", "Ag", "Ag", "Ag", "Ag", "Ag", "Ag", "Ag", "Ag", "Ag", "Ag", "Ag", "Ag", "Ag", "Ag", "Ag", "Ag", "Ag", "Ag", "Ag", "Ag", "Ag", "Ag", "Ag", "Ag", "Ag", "Ag", "Ag", "Ag", "Ag", "Ag", "Ag", "Ag", "Ag", "Ag", "Ag"], "cell": [[8.707596, -2.902532, 0.0], [2.902532, 8.707596, 0.0], [2.322026, 1.161013, 21.199068]], "positions": [[11.021211, 4.079211, 16.88076], [5.206446, 4.1582, 17.155065], [5.296016, 6.994522, 17.153913], [2.237293, 1.16633, 17.154943], [11.03289, 1.100667, 17.155405], [12.455213, 5.500447, 19.139728], [6.668747, 5.534104, 19.210138], [9.589259, 2.657854, 19.149111], [3.795747, 2.606174, 19.139265], [3.732892, 5.552141, 19.139755], [-0.008127, 0.016319, 0.010571], [8.709951, 0.014754, 0.010355], [8.705249, 2.922838, 0.026208], [5.210651, 4.075877, 21.194002], [2.883923, 5.822948, 0.010787], [1.460686, 1.498269, 2.080482], [10.183007, 1.446574, 2.080454], [10.120153, 4.392542, 2.080945], [4.32664, 4.340861, 2.071099], [7.247153, 1.464612, 2.010072], [2.894688, 2.919504, 4.33945], [2.883009, 5.898048, 4.064805], [11.678606, 5.832385, 4.065267], [8.619883, 0.004194, 4.066297], [8.709453, 2.840515, 4.065145], [4.288993, 7.327638, 14.664679], [9.570921, -0.274099, 14.938984], [9.044216, 3.734495, 14.664339], [11.366513, 2.102775, 14.664801], [4.868726, 3.152712, 14.665831], [9.279566, 1.719918, 12.680479], [2.859581, 2.92118, 12.670633], [11.018485, 4.080808, 12.609606], [4.670999, 5.236505, 12.680016], [12.765568, 6.440314, 12.679989], [11.311748, 2.048092, 10.610105], [4.931215, 3.218429, 10.609889], [4.352328, 7.274881, 10.625742], [9.563571, -0.276166, 10.594468], [8.984685, 3.780286, 10.610321], [4.636334, 5.278797, 8.539731], [1.150331, 0.558401, 8.540221], [9.2449, 1.762211, 8.540194], [2.897414, 2.917907, 8.610604], [11.056318, 4.077535, 8.549577], [9.626907, -0.328923, 6.555531], [9.047174, 3.846004, 6.554378], [2.549387, 4.89594, 6.555409], [4.871683, 3.26422, 6.555871], [4.344979, 7.272814, 6.281226], [5.216147, 1.176679, 16.88076], [11.01151, 7.060732, 17.155065], [8.198548, 1.189458, 17.153913], [8.042357, 4.068862, 17.154943], [8.130358, 6.905731, 17.155405], [6.650149, 2.597915, 19.139728], [9.571279, -0.27096, 19.210138], [6.686728, 8.462918, 19.149111], [9.600811, 5.508705, 19.139265], [6.635424, -0.252923, 19.139755], [5.796937, 2.918851, 0.010571], [5.807419, 5.819818, 0.010355], [2.900185, 0.020306, 0.026208], [11.015715, 6.978409, 21.194002], [5.786455, 0.017884, 0.010787], [7.26575, 4.400801, 2.080482], [7.280476, 7.251638, 2.080454], [4.315089, 1.49001, 2.080945], [7.229172, -1.464203, 2.071099], [4.344621, 7.269675, 2.010072], [8.699752, 5.822036, 4.33945], [5.785541, 0.092984, 4.064805], [5.873543, 2.929853, 4.065267], [5.717351, 5.809258, 4.066297], [2.904389, -0.062016, 4.065145], [7.191525, 1.522574, 14.664679], [6.668389, 5.530965, 14.938984], [3.239152, 0.831964, 14.664339], [8.463981, 7.907839, 14.664801], [10.673789, 6.055243, 14.665831], [6.377034, 7.524982, 12.680479], [8.664645, 5.823712, 12.670633], [5.213421, 1.178276, 12.609606], [7.573531, -0.568559, 12.680016], [6.960504, 3.537782, 12.679989], [5.506684, -0.85444, 10.610105], [10.736278, 6.120961, 10.609889], [7.25486, 1.469817, 10.625742], [6.661039, 5.528898, 10.594468], [3.179621, 0.877754, 10.610321], [7.538866, -0.526266, 8.539731], [6.955395, 3.460933, 8.540221], [6.342368, 7.567275, 8.540194], [8.702478, 5.820439, 8.610604], [5.251254, 1.175003, 8.549577], [6.724375, 5.476141, 6.555531], [3.24211, 0.943472, 6.554378], [5.451919, -0.909124, 6.555409], [10.676747, 6.166752, 6.555871], [7.247511, 1.46775, 6.281226]]}, "relaxed_by_dft_angstrom": {"symbols": ["Ag", "Ag", "Ag", "Ag", "Ag", "Ag", "Ag", "Ag", "Ag", "Ag", "Ag", "Ag", "Ag", "Ag", "Ag", "Ag", "Ag", "Ag", "Ag", "Ag", "Ag", "Ag", "Ag", "Ag", "Ag", "Ag", "Ag", "Ag", "Ag", "Ag", "Ag", "Ag", "Ag", "Ag", "Ag", "Ag", "Ag", "Ag", "Ag", "Ag", "Ag", "Ag", "Ag", "Ag", "Ag", "Ag", "Ag", "Ag", "Ag", "Ag", "Ag", "Ag", "Ag", "Ag", "Ag", "Ag", "Ag", "Ag", "Ag", "Ag", "Ag", "Ag", "Ag", "Ag", "Ag", "Ag", "Ag", "Ag", "Ag", "Ag", "Ag", "Ag", "Ag", "Ag", "Ag", "Ag", "Ag", "Ag", "Ag", "Ag", "Ag", "Ag", "Ag", "Ag", "Ag", "Ag", "Ag", "Ag", "Ag", "Ag", "Ag", "Ag", "Ag", "Ag", "Ag", "Ag", "Ag", "Ag", "Ag", "Ag"], "cell": [[8.707596, -2.902532, 0.0], [2.902532, 8.707596, 0.0], [2.322026, 1.161013, 21.199068]], "positions": [[11.021211, 4.079211, 16.88076], [5.206446, 4.1582, 17.155065], [5.296016, 6.994522, 17.153913], [2.237293, 1.16633, 17.154943], [11.03289, 1.100667, 17.155405], [12.455213, 5.500447, 19.139728], [6.668747, 5.534104, 19.210138], [9.58926, 2.657854, 19.149111], [3.795747, 2.606173, 19.139265], [3.732892, 5.552141, 19.139755], [-0.008127, 0.016319, 0.010571], [8.709951, 0.014754, 0.010355], [8.705249, 2.922838, 0.026208], [5.210651, 4.075877, 21.194002], [2.883923, 5.822948, 0.010787], [1.460686, 1.498269, 2.080482], [10.183007, 1.446574, 2.080455], [10.120153, 4.392542, 2.080945], [4.32664, 4.340861, 2.071099], [7.247153, 1.464611, 2.010072], [2.894688, 2.919504, 4.33945], [2.883009, 5.898048, 4.064805], [11.678607, 5.832385, 4.065267], [8.619883, 0.004194, 4.066297], [8.709453, 2.840515, 4.065145], [4.288993, 7.327638, 14.664679], [9.570921, -0.274099, 14.938984], [9.044217, 3.734495, 14.664339], [11.366513, 2.102775, 14.664801], [4.868726, 3.152711, 14.665831], [9.279566, 1.719918, 12.680479], [2.859581, 2.92118, 12.670633], [11.018485, 4.080808, 12.609606], [4.670999, 5.236505, 12.680016], [12.765568, 6.440314, 12.679989], [11.311748, 2.048092, 10.610105], [4.931215, 3.218429, 10.609889], [4.352328, 7.274881, 10.625742], [9.563571, -0.276166, 10.594468], [8.984685, 3.780286, 10.610321], [4.636334, 5.278797, 8.539731], [1.150331, 0.558401, 8.540221], [9.2449, 1.762211, 8.540194], [2.897414, 2.917907, 8.610604], [11.056318, 4.077535, 8.549577], [9.626907, -0.328923, 6.555531], [9.047174, 3.846004, 6.554379], [2.549387, 4.89594, 6.555409], [4.871683, 3.26422, 6.555871], [4.344979, 7.272814, 6.281226], [5.216147, 1.176679, 16.88076], [11.01151, 7.060732, 17.155065], [8.198548, 1.189458, 17.153913], [8.042357, 4.068862, 17.154943], [8.130358, 6.905731, 17.155405], [6.650149, 2.597915, 19.139728], [9.571279, -0.27096, 19.210138], [6.686728, 8.462918, 19.149111], [9.600811, 5.508705, 19.139265], [6.635424, -0.252923, 19.139755], [5.796937, 2.918851, 0.010571], [5.807419, 5.819818, 0.010355], [2.900185, 0.020306, 0.026208], [11.015715, 6.978409, 21.194002], [5.786455, 0.017884, 0.010787], [7.26575, 4.400801, 2.080482], [7.280475, 7.251638, 2.080455], [4.315089, 1.49001, 2.080945], [7.229172, -1.464203, 2.071099], [4.344621, 7.269675, 2.010072], [8.699752, 5.822036, 4.33945], [5.785541, 0.092984, 4.064805], [5.873543, 2.929853, 4.065267], [5.717351, 5.809258, 4.066297], [2.904389, -0.062017, 4.065145], [7.191525, 1.522574, 14.664679], [6.668389, 5.530965, 14.938984], [3.239153, 0.831963, 14.664339], [8.463981, 7.907839, 14.664801], [10.67379, 6.055243, 14.665831], [6.377034, 7.524982, 12.680479], [8.664645, 5.823712, 12.670633], [5.213421, 1.178276, 12.609606], [7.573531, -0.568559, 12.680016], [6.960504, 3.537782, 12.679989], [5.506684, -0.85444, 10.610105], [10.736279, 6.120961, 10.609889], [7.25486, 1.469817, 10.625742], [6.661039, 5.528898, 10.594468], [3.179621, 0.877754, 10.610321], [7.538866, -0.526267, 8.539731], [6.955395, 3.460933, 8.540221], [6.342368, 7.567275, 8.540194], [8.702478, 5.820439, 8.610604], [5.251254, 1.175003, 8.549577], [6.724375, 5.476141, 6.555531], [3.24211, 0.943472, 6.554379], [5.451919, -0.909124, 6.555409], [10.676747, 6.166752, 6.555871], [7.247511, 1.46775, 6.281226]]}}, {"cell": "Σ5(100) twist boundary with one Ta", "site": "in place of one Ag, 0.0 Å from site 3, with like sites only 2.85 Å apart, 12 neighbours at 2.84–2.99 Å and the next at 4.05", "energy_from_the_grain_eV": -0.176, "dft_version": "0.2.0", "k_mesh": [4, 4, 2], "energy_eV": -762727.1971326318, "stress_GPa": [[1.1268, -0.033, 0.0151], [-0.033, 1.1262, -0.0142], [0.0151, -0.0142, 0.3574]], "total_site_moment_bohr_magnetons": 0.0, "start_made_by": "relaxation in the learned potential PET-OMat", "start_angstrom": {"symbols": ["Ag", "Ag", "Ag", "Ag", "Ag", "Ag", "Ag", "Ag", "Ag", "Ag", "Ag", "Ag", "Ag", "Ag", "Ag", "Ag", "Ag", "Ag", "Ag", "Ag", "Ag", "Ag", "Ag", "Ag", "Ag", "Ag", "Ag", "Ag", "Ag", "Ag", "Ag", "Ag", "Ag", "Ag", "Ag", "Ag", "Ag", "Ag", "Ag", "Ag", "Ag", "Ag", "Ag", "Ag", "Ag", "Ag", "Ag", "Ag", "Ag", "Ag", "Ag", "Ag", "Ag", "Ag", "Ag", "Ag", "Ag", "Ag", "Ag", "Ag", "Ag", "Ag", "Ag", "Ag", "Ag", "Ag", "Ag", "Ag", "Ag", "Ag", "Ag", "Ag", "Ag", "Ag", "Ag", "Ag", "Ag", "Ag", "Ag", "Ag", "Ag", "Ta", "Ag", "Ag", "Ag", "Ag", "Ag", "Ag", "Ag", "Ag", "Ag", "Ag", "Ag", "Ag", "Ag", "Ag", "Ag", "Ag", "Ag", "Ag"], "cell": [[8.707596, -2.902532, 0.0], [2.902532, 8.707596, 0.0], [2.322026, 1.161013, 21.199068]], "positions": [[11.024136, 4.089521, 16.885396], [5.203235, 4.188015, 17.150865], [5.297271, 7.02042, 17.15095], [2.232959, 1.189471, 17.152271], [11.029051, 1.124184, 17.158521], [12.453098, 5.523302, 19.140731], [6.668134, 5.55841, 19.208151], [9.587642, 2.684243, 19.147873], [3.793901, 2.629274, 19.141459], [3.73327, 5.57476, 19.141982], [-0.00846, 0.035439, 0.012737], [8.708831, 0.038063, 0.012942], [8.705241, 2.945016, 0.030986], [5.211173, 4.098351, 21.196318], [2.883987, 5.843903, 0.011983], [1.459538, 1.518978, 2.082975], [10.184812, 1.466192, 2.086527], [10.122655, 4.411733, 2.088066], [4.325922, 4.361018, 2.077621], [7.245027, 1.483849, 2.014914], [2.89553, 2.928802, 4.348972], [2.882634, 5.914778, 4.077845], [11.679247, 5.85407, 4.073538], [8.621661, 0.025832, 4.073694], [8.70709, 2.859115, 4.066277], [4.296643, 7.300006, 14.657389], [9.573594, -0.274142, 14.939147], [9.029599, 3.736144, 14.652906], [11.358678, 2.093526, 14.661389], [4.864783, 3.141661, 14.674202], [9.281456, 1.693274, 12.685918], [2.862299, 2.904256, 12.678705], [11.003398, 4.080633, 12.618221], [4.659724, 5.216642, 12.680597], [12.780169, 6.428346, 12.690978], [11.307923, 2.034041, 10.620088], [4.932197, 3.205305, 10.616202], [4.353637, 7.261318, 10.634799], [9.563159, -0.296038, 10.603162], [8.976525, 3.771064, 10.630341], [4.634173, 5.266922, 8.548838], [1.15302, 0.5419, 8.549926], [9.24327, 1.741937, 8.546893], [2.895874, 2.905559, 8.622525], [11.056561, 4.058933, 8.557879], [9.626589, -0.354144, 6.559853], [9.045394, 3.83288, 6.566644], [2.542196, 4.882424, 6.560248], [4.869302, 3.255361, 6.568656], [4.346327, 7.267013, 6.287188], [5.217792, 1.197007, 16.881671], [11.009906, 7.085266, 17.160455], [8.202375, 1.219905, 17.148679], [8.045273, 4.099574, 17.152499], [8.128356, 6.936574, 17.161634], [6.651699, 2.626428, 19.137122], [9.571737, -0.247738, 19.212947], [6.686113, 8.487225, 19.147965], [9.600228, 5.53392, 19.143845], [6.636105, -0.225103, 19.140626], [5.795736, 2.942266, 0.015808], [5.807134, 5.842747, 0.013528], [2.900715, 0.04441, 0.02729], [11.016091, 7.002057, 21.200515], [5.786655, 0.041662, 0.0108], [7.265121, 4.421548, 2.08502], [7.281184, 7.274827, 2.084747], [4.31465, 1.510497, 2.087489], [7.230241, -1.442783, 2.077479], [4.34335, 7.289238, 2.013166], [8.700998, 5.833748, 4.346022], [5.782021, 0.11076, 4.07641], [5.873928, 2.950012, 4.074995], [5.720184, 5.829982, 4.069898], [2.899423, -0.043516, 4.069161], [7.184635, 1.503615, 14.658787], [6.72785, 5.536655, 14.896512], [3.245926, 0.802813, 14.673026], [8.478789, 7.870292, 14.649785], [10.680683, 6.035565, 14.676804], [6.39782, 7.49766, 12.685086], [8.680404, 5.798498, 12.677037], [5.207091, 1.17293, 12.615313], [7.566455, -0.608254, 12.684392], [6.963831, 3.536646, 12.688608], [5.51445, -0.881514, 10.635036], [10.720849, 6.096408, 10.630088], [7.255585, 1.452859, 10.635229], [6.675226, 5.519819, 10.617412], [3.182632, 0.862263, 10.617399], [7.540622, -0.541315, 8.546924], [6.954706, 3.448396, 8.549126], [6.344006, 7.55299, 8.546706], [8.699921, 5.807075, 8.611358], [5.254606, 1.162258, 8.55998], [6.722223, 5.461104, 6.560253], [3.250096, 0.932644, 6.565844], [5.454064, -0.920215, 6.563034], [10.675723, 6.147655, 6.570295], [7.248789, 1.463088, 6.287415]]}, "relaxed_by_dft_angstrom": {"symbols": ["Ag", "Ag", "Ag", "Ag", "Ag", "Ag", "Ag", "Ag", "Ag", "Ag", "Ag", "Ag", "Ag", "Ag", "Ag", "Ag", "Ag", "Ag", "Ag", "Ag", "Ag", "Ag", "Ag", "Ag", "Ag", "Ag", "Ag", "Ag", "Ag", "Ag", "Ag", "Ag", "Ag", "Ag", "Ag", "Ag", "Ag", "Ag", "Ag", "Ag", "Ag", "Ag", "Ag", "Ag", "Ag", "Ag", "Ag", "Ag", "Ag", "Ag", "Ag", "Ag", "Ag", "Ag", "Ag", "Ag", "Ag", "Ag", "Ag", "Ag", "Ag", "Ag", "Ag", "Ag", "Ag", "Ag", "Ag", "Ag", "Ag", "Ag", "Ag", "Ag", "Ag", "Ag", "Ag", "Ag", "Ag", "Ag", "Ag", "Ag", "Ag", "Ta", "Ag", "Ag", "Ag", "Ag", "Ag", "Ag", "Ag", "Ag", "Ag", "Ag", "Ag", "Ag", "Ag", "Ag", "Ag", "Ag", "Ag", "Ag"], "cell": [[8.707596, -2.902532, 0.0], [2.902532, 8.707596, 0.0], [2.322026, 1.161013, 21.199068]], "positions": [[11.023545, 4.089815, 16.878137], [5.201586, 4.191845, 17.148457], [5.285973, 7.023675, 17.158521], [2.230184, 1.187997, 17.156458], [11.026579, 1.128149, 17.161218], [12.447519, 5.528184, 19.145345], [6.664663, 5.557537, 19.215274], [9.587966, 2.68422, 19.156663], [3.789297, 2.628331, 19.141032], [3.731793, 5.57423, 19.145167], [-0.009457, 0.034802, 0.014093], [8.70726, 0.036141, 0.012584], [8.709034, 2.944919, 0.033706], [5.206182, 4.097534, 21.196982], [2.881579, 5.845281, 0.012068], [1.457201, 1.516174, 2.078413], [10.183369, 1.466187, 2.087922], [10.125975, 4.409741, 2.09615], [4.327097, 4.361978, 2.071541], [7.244873, 1.484763, 2.008859], [2.895144, 2.927254, 4.351986], [2.88961, 5.90832, 4.075425], [11.679074, 5.852553, 4.0725], [8.626085, 0.026189, 4.0722], [8.707473, 2.857797, 4.069288], [4.303757, 7.299783, 14.662004], [9.57644, -0.27137, 14.95031], [9.023454, 3.735642, 14.659843], [11.363501, 2.091129, 14.666529], [4.867702, 3.143505, 14.679001], [9.282876, 1.695324, 12.688589], [2.864756, 2.905059, 12.676756], [11.006817, 4.071635, 12.618108], [4.666567, 5.218745, 12.680171], [12.779823, 6.428527, 12.689578], [11.30699, 2.034528, 10.617452], [4.934675, 3.207934, 10.61171], [4.353141, 7.262919, 10.631903], [9.560999, -0.299072, 10.598853], [8.973979, 3.76918, 10.628619], [4.63151, 5.267887, 8.542205], [1.155909, 0.541035, 8.542494], [9.24207, 1.739727, 8.539164], [2.896234, 2.905883, 8.616223], [11.055347, 4.059987, 8.556725], [9.626316, -0.35798, 6.550573], [9.047816, 3.832215, 6.558872], [2.53834, 4.884401, 6.551475], [4.872187, 3.259193, 6.561336], [4.346719, 7.266507, 6.278964], [5.219053, 1.198883, 16.886447], [10.999707, 7.082746, 17.152668], [8.202443, 1.223242, 17.154145], [8.051056, 4.104541, 17.159421], [8.119277, 6.942578, 17.170403], [6.649824, 2.630552, 19.138224], [9.566478, -0.252158, 19.218815], [6.685809, 8.485865, 19.157392], [9.600367, 5.535868, 19.150007], [6.640897, -0.226502, 19.145866], [5.795599, 2.942692, 0.017107], [5.810023, 5.840151, 0.014874], [2.902497, 0.045704, 0.023353], [11.016746, 7.000372, 21.21469], [5.784409, 0.042982, 0.011896], [7.267981, 4.41748, 2.090629], [7.278552, 7.274821, 2.086061], [4.313931, 1.510403, 2.086846], [7.230363, -1.442097, 2.078763], [4.346301, 7.288513, 2.005465], [8.702772, 5.830518, 4.353758], [5.783303, 0.106462, 4.072497], [5.867859, 2.94669, 4.073144], [5.724195, 5.828456, 4.067888], [2.896775, -0.03924, 4.066548], [7.187791, 1.50105, 14.666384], [6.716289, 5.539273, 14.91153], [3.244725, 0.809688, 14.680316], [8.483186, 7.86978, 14.659341], [10.690988, 6.035995, 14.670335], [6.398368, 7.50546, 12.689369], [8.67852, 5.798834, 12.675697], [5.208282, 1.169103, 12.613842], [7.572785, -0.602045, 12.685751], [6.958931, 3.532317, 12.690074], [5.518328, -0.880921, 10.633539], [10.720528, 6.094774, 10.62974], [7.256263, 1.452733, 10.631797], [6.673771, 5.522691, 10.616368], [3.184377, 0.859473, 10.613094], [7.538517, -0.543301, 8.541413], [6.956429, 3.449426, 8.544465], [6.345232, 7.550323, 8.542266], [8.698538, 5.806703, 8.610242], [5.253779, 1.16467, 8.556889], [6.719749, 5.461252, 6.554329], [3.257475, 0.930361, 6.556691], [5.45573, -0.918665, 6.555009], [10.67897, 6.144648, 6.564181], [7.246777, 1.462924, 6.280497]]}}, {"cell": "Σ5(100) twist boundary with one Ta", "site": "in place of one Ag, 0.0 Å from site 4, 12 neighbours at 2.86–2.91 Å and the next at 4.08", "energy_from_the_grain_eV": -0.101, "dft_version": "0.2.0", "k_mesh": [4, 4, 2], "energy_eV": -762727.12227898, "stress_GPa": [[1.0772, -0.0251, -0.0213], [-0.0251, 1.1653, 0.0298], [-0.0213, 0.0298, 0.2572]], "total_site_moment_bohr_magnetons": 0.01, "start_made_by": "relaxation in the learned potential PET-OMat", "start_angstrom": {"symbols": ["Ag", "Ag", "Ag", "Ag", "Ag", "Ag", "Ag", "Ag", "Ag", "Ag", "Ag", "Ag", "Ag", "Ag", "Ag", "Ag", "Ag", "Ag", "Ag", "Ag", "Ag", "Ag", "Ag", "Ag", "Ag", "Ag", "Ag", "Ag", "Ag", "Ag", "Ag", "Ag", "Ag", "Ag", "Ag", "Ag", "Ag", "Ag", "Ag", "Ag", "Ag", "Ag", "Ag", "Ag", "Ag", "Ag", "Ag", "Ag", "Ag", "Ag", "Ag", "Ag", "Ag", "Ag", "Ag", "Ag", "Ag", "Ag", "Ag", "Ag", "Ag", "Ag", "Ag", "Ag", "Ag", "Ag", "Ag", "Ag", "Ag", "Ag", "Ag", "Ag", "Ag", "Ag", "Ag", "Ag", "Ag", "Ag", "Ag", "Ag", "Ag", "Ag", "Ag", "Ag", "Ag", "Ag", "Ag", "Ag", "Ag", "Ag", "Ag", "Ag", "Ag", "Ta", "Ag", "Ag", "Ag", "Ag", "Ag", "Ag"], "cell": [[8.707596, -2.902532, 0.0], [2.902532, 8.707596, 0.0], [2.322026, 1.161013, 21.199068]], "positions": [[11.027422, 4.086753, 16.882424], [5.217933, 4.171238, 17.158373], [5.306054, 7.010173, 17.150423], [2.246306, 1.180667, 17.162235], [11.043722, 1.112676, 17.160732], [12.465736, 5.511934, 19.145111], [6.676147, 5.547972, 19.212862], [9.597501, 2.668841, 19.151549], [3.805267, 2.618737, 19.143648], [3.742231, 5.565654, 19.142351], [-0.001731, 0.029705, 0.014162], [8.716839, 0.027103, 0.016767], [8.714516, 2.93562, 0.030611], [5.21851, 4.087246, 21.194115], [2.89239, 5.834846, 0.01699], [1.466628, 1.514115, 2.083557], [10.194865, 1.458281, 2.083952], [10.12827, 4.404469, 2.090982], [4.333758, 4.347353, 2.075346], [7.252087, 1.476074, 2.009997], [2.897778, 2.925134, 4.355416], [2.890538, 5.90517, 4.07525], [11.689389, 5.848389, 4.067126], [8.627613, 0.019831, 4.072374], [8.716748, 2.844648, 4.062515], [4.280597, 7.317456, 14.664312], [9.571106, -0.281152, 14.943433], [9.035974, 3.731046, 14.665159], [11.34333, 2.098124, 14.662875], [4.85298, 3.15768, 14.673601], [9.269826, 1.712, 12.682191], [2.851569, 2.915555, 12.667431], [11.009676, 4.077045, 12.610123], [4.654842, 5.233795, 12.68496], [12.765277, 6.433486, 12.685785], [11.299806, 2.042802, 10.610435], [4.923783, 3.218256, 10.611128], [4.346694, 7.270248, 10.628413], [9.556937, -0.287409, 10.595403], [8.96956, 3.785249, 10.609437], [4.616754, 5.278559, 8.543478], [1.16038, 0.547005, 8.544521], [9.235319, 1.741046, 8.544727], [2.891927, 2.912784, 8.613668], [11.020708, 4.085498, 8.561649], [9.616591, -0.335376, 6.56746], [9.027667, 3.842759, 6.56857], [2.54698, 4.896845, 6.566174], [4.873549, 3.254029, 6.57093], [4.344557, 7.271682, 6.285426], [5.224204, 1.187192, 16.883204], [11.021047, 7.068044, 17.160967], [8.210395, 1.202416, 17.148984], [8.053865, 4.084147, 17.161627], [8.140748, 6.916793, 17.160169], [6.659889, 2.608514, 19.141593], [9.578056, -0.257561, 19.214462], [6.695745, 8.474859, 19.151704], [9.610676, 5.520144, 19.146196], [6.645173, -0.240323, 19.141943], [5.80387, 2.930221, 0.01591], [5.817024, 5.830385, 0.013276], [2.907816, 0.031162, 0.032075], [11.02378, 6.990897, 21.202317], [5.792455, 0.028747, 0.014436], [7.272327, 4.411305, 2.089361], [7.286777, 7.263028, 2.090121], [4.317395, 1.50126, 2.085773], [7.234504, -1.452021, 2.0816], [4.349794, 7.280607, 2.008933], [8.703333, 5.82817, 4.340251], [5.786132, 0.109591, 4.068635], [5.877045, 2.940244, 4.075629], [5.71749, 5.819241, 4.064126], [2.904446, -0.04937, 4.070219], [7.183059, 1.521585, 14.664478], [6.66779, 5.53181, 14.937249], [3.237681, 0.824572, 14.670367], [8.458319, 7.907387, 14.664109], [10.671204, 6.054584, 14.671706], [6.370092, 7.524121, 12.683432], [8.657978, 5.821646, 12.686905], [5.207096, 1.18292, 12.616708], [7.571202, -0.572868, 12.684508], [6.948541, 3.537209, 12.685673], [5.509985, -0.866223, 10.610024], [10.721578, 6.108993, 10.606587], [7.248551, 1.465748, 10.630177], [6.659746, 5.532616, 10.595358], [3.180058, 0.872717, 10.61087], [7.519112, -0.56293, 8.549903], [6.964939, 3.485332, 8.552919], [6.368343, 7.546455, 8.549627], [8.694089, 5.813803, 8.620657], [5.252857, 1.182326, 8.554166], [6.722888, 5.481244, 6.565913], [3.236961, 0.932674, 6.569091], [5.463171, -0.920082, 6.565559], [10.669341, 6.142164, 6.570058], [7.246598, 1.464868, 6.287794]]}, "relaxed_by_dft_angstrom": {"symbols": ["Ag", "Ag", "Ag", "Ag", "Ag", "Ag", "Ag", "Ag", "Ag", "Ag", "Ag", "Ag", "Ag", "Ag", "Ag", "Ag", "Ag", "Ag", "Ag", "Ag", "Ag", "Ag", "Ag", "Ag", "Ag", "Ag", "Ag", "Ag", "Ag", "Ag", "Ag", "Ag", "Ag", "Ag", "Ag", "Ag", "Ag", "Ag", "Ag", "Ag", "Ag", "Ag", "Ag", "Ag", "Ag", "Ag", "Ag", "Ag", "Ag", "Ag", "Ag", "Ag", "Ag", "Ag", "Ag", "Ag", "Ag", "Ag", "Ag", "Ag", "Ag", "Ag", "Ag", "Ag", "Ag", "Ag", "Ag", "Ag", "Ag", "Ag", "Ag", "Ag", "Ag", "Ag", "Ag", "Ag", "Ag", "Ag", "Ag", "Ag", "Ag", "Ag", "Ag", "Ag", "Ag", "Ag", "Ag", "Ag", "Ag", "Ag", "Ag", "Ag", "Ag", "Ta", "Ag", "Ag", "Ag", "Ag", "Ag", "Ag"], "cell": [[8.707596, -2.902532, 0.0], [2.902532, 8.707596, 0.0], [2.322026, 1.161013, 21.199068]], "positions": [[11.030411, 4.086364, 16.878215], [5.212952, 4.169798, 17.158841], [5.30113, 7.011993, 17.148646], [2.247483, 1.176369, 17.165457], [11.042065, 1.113885, 17.159465], [12.465273, 5.512511, 19.152739], [6.673975, 5.545853, 19.212427], [9.597129, 2.667914, 19.149478], [3.799583, 2.619041, 19.141772], [3.742369, 5.566034, 19.142959], [-0.001754, 0.028604, 0.01307], [8.71707, 0.028665, 0.015221], [8.714436, 2.933712, 0.029303], [5.215042, 4.087633, 21.195643], [2.895335, 5.835046, 0.012843], [1.466223, 1.511717, 2.076214], [10.195553, 1.460317, 2.079847], [10.132168, 4.399993, 2.08806], [4.337185, 4.347041, 2.067028], [7.250487, 1.477054, 2.005248], [2.901032, 2.924721, 4.356681], [2.891488, 5.897696, 4.07537], [11.690592, 5.844917, 4.062688], [8.632731, 0.017367, 4.068687], [8.715759, 2.844874, 4.060599], [4.283755, 7.318811, 14.666359], [9.569703, -0.284524, 14.956413], [9.033785, 3.737691, 14.671468], [11.3399, 2.096605, 14.66729], [4.851364, 3.163545, 14.680271], [9.269757, 1.713589, 12.687792], [2.851096, 2.915001, 12.674392], [11.009047, 4.080549, 12.61403], [4.652221, 5.237502, 12.688126], [12.763537, 6.434582, 12.691124], [11.302313, 2.045421, 10.61494], [4.926021, 3.219622, 10.615179], [4.347881, 7.271492, 10.627015], [9.553425, -0.285349, 10.601711], [8.964622, 3.78698, 10.610174], [4.62485, 5.273643, 8.543281], [1.153755, 0.553026, 8.546627], [9.239573, 1.746284, 8.547302], [2.890483, 2.912154, 8.618196], [11.026427, 4.080583, 8.564372], [9.613343, -0.329548, 6.562727], [9.030838, 3.833598, 6.56151], [2.554325, 4.898308, 6.566085], [4.87669, 3.246782, 6.568214], [4.346283, 7.270741, 6.278436], [5.225221, 1.188665, 16.883605], [11.021676, 7.060769, 17.169928], [8.207686, 1.201075, 17.149669], [8.055972, 4.081255, 17.162409], [8.142375, 6.917433, 17.162217], [6.655719, 2.61141, 19.141257], [9.577039, -0.258493, 19.220246], [6.697029, 8.471651, 19.148419], [9.608934, 5.518666, 19.151861], [6.647496, -0.23998, 19.144273], [5.802204, 2.927305, 0.012295], [5.818477, 5.828966, 0.009564], [2.903344, 0.031481, 0.022493], [11.023806, 6.98991, 21.209836], [5.791502, 0.03102, 0.010776], [7.271762, 4.407477, 2.087252], [7.282787, 7.265205, 2.082819], [4.316565, 1.498439, 2.078386], [7.236003, -1.450113, 2.075359], [4.351237, 7.279263, 2.003178], [8.704442, 5.827426, 4.334794], [5.788148, 0.107338, 4.06421], [5.871807, 2.940298, 4.074647], [5.719312, 5.818421, 4.059434], [2.908995, -0.046478, 4.068986], [7.18723, 1.525612, 14.670307], [6.667245, 5.535652, 14.949411], [3.237499, 0.828084, 14.680139], [8.457538, 7.909441, 14.673474], [10.67043, 6.062951, 14.680359], [6.371252, 7.526306, 12.688771], [8.659348, 5.824048, 12.690541], [5.208093, 1.18377, 12.619667], [7.569391, -0.568957, 12.68973], [6.947127, 3.538853, 12.691436], [5.513315, -0.866827, 10.608645], [10.71746, 6.109285, 10.608877], [7.247713, 1.468593, 10.628534], [6.664046, 5.536299, 10.596809], [3.178668, 0.869685, 10.613675], [7.523817, -0.55823, 8.547792], [6.960057, 3.480223, 8.548804], [6.3646, 7.548369, 8.547521], [8.696071, 5.811845, 8.608156], [5.246798, 1.175961, 8.556002], [6.719751, 5.479833, 6.55561], [3.2308, 0.928779, 6.566499], [5.465201, -0.914261, 6.558329], [10.677785, 6.138568, 6.561697], [7.246584, 1.46351, 6.279275]]}}, {"cell": "Σ5(100) twist boundary with one Ta", "site": "in place of one Ag, 0.0 Å from site 1, with like sites only 2.71 Å apart, 10 neighbours at 2.68–2.93 Å and the next at 3.62, +0.2 µB", "energy_from_the_grain_eV": 0.122, "dft_version": "0.2.0", "k_mesh": [4, 4, 2], "energy_eV": -762726.8997262996, "stress_GPa": [[1.1219, -0.0261, -0.0106], [-0.0261, 1.1504, 0.0204], [-0.0106, 0.0204, 0.3381]], "total_site_moment_bohr_magnetons": 0.25, "start_made_by": "relaxation in the learned potential PET-OMat", "start_angstrom": {"symbols": ["Ag", "Ag", "Ag", "Ta", "Ag", "Ag", "Ag", "Ag", "Ag", "Ag", "Ag", "Ag", "Ag", "Ag", "Ag", "Ag", "Ag", "Ag", "Ag", "Ag", "Ag", "Ag", "Ag", "Ag", "Ag", "Ag", "Ag", "Ag", "Ag", "Ag", "Ag", "Ag", "Ag", "Ag", "Ag", "Ag", "Ag", "Ag", "Ag", "Ag", "Ag", "Ag", "Ag", "Ag", "Ag", "Ag", "Ag", "Ag", "Ag", "Ag", "Ag", "Ag", "Ag", "Ag", "Ag", "Ag", "Ag", "Ag", "Ag", "Ag", "Ag", "Ag", "Ag", "Ag", "Ag", "Ag", "Ag", "Ag", "Ag", "Ag", "Ag", "Ag", "Ag", "Ag", "Ag", "Ag", "Ag", "Ag", "Ag", "Ag", "Ag", "Ag", "Ag", "Ag", "Ag", "Ag", "Ag", "Ag", "Ag", "Ag", "Ag", "Ag", "Ag", "Ag", "Ag", "Ag", "Ag", "Ag", "Ag", "Ag"], "cell": [[8.707596, -2.902532, 0.0], [2.902532, 8.707596, 0.0], [2.322026, 1.161013, 21.199068]], "positions": [[11.035068, 4.087908, 16.88778], [5.256438, 4.177736, 17.156878], [5.345924, 7.04842, 17.134271], [2.289688, 1.197066, 17.177982], [11.08129, 1.101878, 17.148159], [12.506802, 5.507499, 19.120069], [6.706979, 5.549753, 19.208793], [9.624784, 2.66156, 19.150641], [3.822558, 2.61488, 19.11814], [3.774963, 5.566022, 19.138958], [0.029027, 0.0235, 0.012626], [8.745344, 0.024223, 0.011159], [8.743098, 2.924586, 0.029218], [5.249034, 4.088056, 21.193594], [2.923673, 5.832568, 0.012965], [1.493242, 1.502003, 2.078346], [10.218951, 1.453872, 2.079357], [10.156669, 4.399553, 2.08499], [4.367775, 4.35018, 2.072915], [7.27383, 1.470927, 2.012818], [2.907884, 2.922369, 4.340195], [2.922981, 5.898569, 4.064649], [11.708008, 5.842771, 4.074888], [8.649167, 0.01384, 4.058866], [8.750064, 2.839255, 4.07496], [4.247067, 7.339864, 14.687622], [9.61637, -0.330601, 14.995988], [9.000871, 3.743415, 14.661571], [11.30695, 2.114364, 14.663801], [4.795606, 3.142977, 14.696086], [9.23471, 1.719984, 12.685699], [2.821288, 2.915233, 12.679456], [10.983681, 4.086257, 12.62646], [4.627393, 5.235017, 12.699585], [12.728336, 6.437834, 12.692389], [11.275478, 2.047356, 10.624937], [4.892035, 3.218635, 10.621348], [4.31462, 7.273107, 10.636332], [9.529056, -0.276971, 10.60536], [8.948426, 3.784377, 10.62195], [4.598988, 5.27666, 8.546021], [1.116582, 0.55801, 8.550113], [9.216223, 1.76318, 8.54921], [2.866053, 2.92018, 8.616548], [11.024472, 4.076213, 8.559313], [9.597939, -0.329022, 6.564751], [9.007126, 3.849865, 6.571143], [2.510812, 4.900785, 6.550995], [4.842578, 3.263231, 6.553269], [4.331285, 7.270382, 6.285509], [5.180272, 1.174594, 16.891652], [11.084338, 7.05286, 17.165574], [8.236799, 1.20383, 17.136204], [8.077979, 4.078292, 17.168669], [8.181509, 6.898891, 17.148906], [6.684921, 2.604609, 19.136105], [9.608624, -0.265048, 19.207493], [6.728237, 8.477259, 19.138033], [9.641312, 5.513796, 19.146247], [6.67599, -0.245329, 19.13441], [5.832006, 2.926162, 0.006677], [5.850208, 5.826501, 0.014375], [2.936421, 0.032252, 0.023446], [11.054727, 6.981915, 21.192802], [5.816379, 0.027377, 0.014478], [7.307187, 4.400169, 2.083594], [7.315939, 7.258518, 2.076378], [4.345896, 1.502713, 2.087441], [7.262468, -1.459001, 2.069627], [4.378878, 7.279058, 2.011062], [8.716755, 5.821642, 4.342238], [5.816564, 0.094141, 4.067051], [5.906636, 2.941223, 4.077005], [5.755407, 5.821591, 4.062796], [2.939461, -0.058701, 4.067329], [7.155003, 1.52624, 14.674897], [6.641281, 5.521664, 14.945295], [3.210294, 0.792198, 14.684037], [8.421051, 7.91425, 14.657653], [10.616378, 6.072349, 14.692718], [6.340876, 7.515489, 12.670205], [8.633155, 5.827669, 12.677881], [5.181403, 1.18078, 12.608635], [7.542581, -0.56275, 12.692028], [6.909505, 3.541945, 12.696607], [5.473638, -0.853761, 10.613991], [10.705217, 6.121692, 10.625462], [7.221503, 1.472739, 10.62642], [6.624393, 5.522853, 10.600291], [3.144268, 0.876709, 10.618956], [7.505971, -0.527988, 8.543642], [6.91771, 3.459067, 8.550453], [6.309256, 7.566544, 8.547601], [8.675602, 5.824508, 8.6206], [5.217703, 1.173965, 8.551236], [6.695655, 5.474309, 6.570857], [3.203713, 0.945098, 6.564823], [5.416085, -0.909216, 6.551696], [10.651679, 6.161564, 6.556326], [7.232054, 1.465445, 6.286946]]}, "relaxed_by_dft_angstrom": {"symbols": ["Ag", "Ag", "Ag", "Ta", "Ag", "Ag", "Ag", "Ag", "Ag", "Ag", "Ag", "Ag", "Ag", "Ag", "Ag", "Ag", "Ag", "Ag", "Ag", "Ag", "Ag", "Ag", "Ag", "Ag", "Ag", "Ag", "Ag", "Ag", "Ag", "Ag", "Ag", "Ag", "Ag", "Ag", "Ag", "Ag", "Ag", "Ag", "Ag", "Ag", "Ag", "Ag", "Ag", "Ag", "Ag", "Ag", "Ag", "Ag", "Ag", "Ag", "Ag", "Ag", "Ag", "Ag", "Ag", "Ag", "Ag", "Ag", "Ag", "Ag", "Ag", "Ag", "Ag", "Ag", "Ag", "Ag", "Ag", "Ag", "Ag", "Ag", "Ag", "Ag", "Ag", "Ag", "Ag", "Ag", "Ag", "Ag", "Ag", "Ag", "Ag", "Ag", "Ag", "Ag", "Ag", "Ag", "Ag", "Ag", "Ag", "Ag", "Ag", "Ag", "Ag", "Ag", "Ag", "Ag", "Ag", "Ag", "Ag", "Ag"], "cell": [[8.707596, -2.902532, 0.0], [2.902532, 8.707596, 0.0], [2.322026, 1.161013, 21.199068]], "positions": [[11.030086, 4.100451, 16.884048], [5.25014, 4.161854, 17.162993], [5.331593, 7.024817, 17.154348], [2.275513, 1.175316, 17.131833], [11.065106, 1.098642, 17.141533], [12.500233, 5.51141, 19.123448], [6.7051, 5.549225, 19.217389], [9.623282, 2.660323, 19.158137], [3.809514, 2.608626, 19.111811], [3.768431, 5.558458, 19.144288], [0.02935, 0.021483, 0.016657], [8.743572, 0.019999, 0.01594], [8.742525, 2.923651, 0.033471], [5.244576, 4.085822, 21.19684], [2.920684, 5.831862, 0.015226], [1.494965, 1.497654, 2.082883], [10.217887, 1.450821, 2.082798], [10.157092, 4.398904, 2.088206], [4.367229, 4.353234, 2.076935], [7.273512, 1.469573, 2.017801], [2.906509, 2.922511, 4.351942], [2.919864, 5.893909, 4.066954], [11.700774, 5.840956, 4.076566], [8.653939, 0.011007, 4.061978], [8.749714, 2.841514, 4.07795], [4.270178, 7.363087, 14.701754], [9.597715, -0.319998, 14.970895], [8.999457, 3.739218, 14.667269], [11.31858, 2.12394, 14.664641], [4.8073, 3.157851, 14.692216], [9.235243, 1.721364, 12.68677], [2.823888, 2.920754, 12.670944], [10.991671, 4.083507, 12.624546], [4.632474, 5.245222, 12.698093], [12.73047, 6.435657, 12.68223], [11.274151, 2.047368, 10.621055], [4.891557, 3.223316, 10.617556], [4.317909, 7.27104, 10.628449], [9.527806, -0.276218, 10.602403], [8.951828, 3.782273, 10.620546], [4.601874, 5.273368, 8.544995], [1.118287, 0.558432, 8.546587], [9.217329, 1.76198, 8.543588], [2.866933, 2.918097, 8.616013], [11.024128, 4.075901, 8.559484], [9.596096, -0.325696, 6.564386], [9.010916, 3.847687, 6.567522], [2.520287, 4.903739, 6.552185], [4.849687, 3.258892, 6.553391], [4.334528, 7.266698, 6.278334], [5.18877, 1.177793, 16.888589], [11.065787, 7.063097, 17.154007], [8.234857, 1.206236, 17.142224], [8.077423, 4.076098, 17.171175], [8.170119, 6.904233, 17.152956], [6.681994, 2.60378, 19.142251], [9.609573, -0.279163, 19.21024], [6.720136, 8.486165, 19.141579], [9.639505, 5.517015, 19.149659], [6.672306, -0.245166, 19.137154], [5.829211, 2.927042, 0.017646], [5.848922, 5.828861, 0.019462], [2.936881, 0.034143, 0.028178], [11.05085, 6.981573, 21.201821], [5.815017, 0.0285, 0.016405], [7.306525, 4.39759, 2.090541], [7.313276, 7.259778, 2.080707], [4.343531, 1.505674, 2.096656], [7.263028, -1.457141, 2.070948], [4.377571, 7.278262, 2.014459], [8.714058, 5.820874, 4.349894], [5.817288, 0.09009, 4.069265], [5.903737, 2.941053, 4.079784], [5.758033, 5.818024, 4.06643], [2.940037, -0.060002, 4.072611], [7.15695, 1.519254, 14.679512], [6.644213, 5.525657, 14.954892], [3.226783, 0.82018, 14.652696], [8.424556, 7.906818, 14.659692], [10.623611, 6.070056, 14.681945], [6.346678, 7.517598, 12.669719], [8.637033, 5.823398, 12.676107], [5.190839, 1.184591, 12.599137], [7.540704, -0.561151, 12.68514], [6.910467, 3.542028, 12.695994], [5.4759, -0.854967, 10.612508], [10.706448, 6.119201, 10.624492], [7.224814, 1.477447, 10.620391], [6.628174, 5.523345, 10.601145], [3.14567, 0.874192, 10.614927], [7.505141, -0.528102, 8.543721], [6.92113, 3.462003, 8.549943], [6.311279, 7.562149, 8.542122], [8.675698, 5.824765, 8.622329], [5.217605, 1.17476, 8.552067], [6.695669, 5.474181, 6.566858], [3.205903, 0.941707, 6.56123], [5.420738, -0.90609, 6.55131], [10.65695, 6.159815, 6.55795], [7.235207, 1.465259, 6.279231]]}}], "run_times": ["r²SCAN equation of state in the DFT code (1 atoms): 14 s on 16 vCPUs (Intel Xeon).", "vibrations with the learned potential PET-OMat (108 atoms): 63 s on 16 vCPUs (Intel Xeon).", "search for sites, and vibrations, with the learned potential PET-OMat, 4 runs (88 to 108 atoms): 97 to 234 s each on 16 vCPUs (AMD EPYC, Intel Xeon).", "r²SCAN relaxation, 4 runs (88 to 108 atoms): 119 to 204 s each on 16 vCPUs (AMD EPYC, Intel Xeon).", "r²SCAN relaxation, 10 runs (88 to 108 atoms): 537 to 7,771 s each on 60 vCPUs (AMD EPYC, Intel Xeon).", "search for the boundary's structure with the learned potential PET-OMat, 3 runs (88 to 100 atoms): 48 to 56 s each on 16 vCPUs (Intel Xeon)."]}